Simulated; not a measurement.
{"series": "Quadrupole couplings: added H atoms in amorphous In–Ga–Zn oxide (In:Ga:Zn = 5:1:3)", "what_changes": "the site", "about": "These values are gathered from the members' own records, and the series may have further members that aren't given here. A pair of members is compared in the methods that have both. The methods disagree on it if two put it in opposite orders, each by more than any stated margin, and it's otherwise too close to tell if one is within that margin. Signs are counted likewise. A percentage is null where the mean size is within the margin. Agreement between methods doesn't show that they're right.", "quantities": [{"quantity": "the size of ²H's C_Q at a hydroxyl's H at charge +1, in MHz", "methods_and_checks": ["Plane-wave PAW DFT in VASP 6.6.1, with the potentials In_d, Ga_d_GW, Zn, O and H, at 450 eV, in a periodic amorphous cell of about 72 metal atoms, made self-consistent at the one k-point (¼, ¼, ¼). Each run begins with a rough one in PBEsol, which in a charged cell gives a BRMIX warning, as it starts from neutral atoms. Every run is a single point at a structure that r²SCAN relaxed in our DFT code, in a cell that a learned potential had quenched. A defect's structure is a minimum from a search about one site. It needn't be the lowest there, nor its charge the stable one. The cell has one defect for about 100 O, and a uniform background cancels any charge. Its O are matched to the perfect film's by the least movement, which also names any vacant site, and a distance from the defect is from the nearest of that site and its H. r²SCAN and LAK are meta-GGAs, and HSE06 is a screened hybrid. A quadrupole coupling, as NMR sees it, is C_Q = eQV_zz/h, where V_zz is the largest principal value in size of the electric field gradient at the nucleus, with the atoms at rest and no spin. η is that tensor's asymmetry, from 0 to 1, and near 1 the sign of C_Q means little. Q is 2.85783 for ²H, −25.58 for ¹⁷O, 772 for ¹¹⁵In, 107 for ⁷¹Ga and 122 for ⁶⁷Zn, in mb (Pyykkö, Mol. Phys. 116, 1328, 2018), the last good to 8%. The cores are frozen, so their polarisation is left out. The atoms described are any H, any hydroxyl's O, the nearest metal to any H on metal and, where electrons are trapped, the nearby metal or pair of metals whose spheres gain most s electrons in r²SCAN. Beside an H, those must also match the metals that hold the electrons in our DFT code. If that leaves no O or no metal, the most changed one is added, which is that within 4 Å whose 1s level the defect moves most, up or down. In, Ga and Zn count as bonded to O within 2.65, 2.35 and 2.5 Å, and to H within 2.45, 2.2 and 2.25, and H to O within 1.3. Against PySCF's r²SCAN with all electrons in 11 small molecules, the gradients at In, Ga and Zn were on average 10 to 12% too small with the usual potentials, and 2 to 4% with semicore ones, which free the next s and p shells. With either they were about 4% too small at O, and 3% too large at H. In four cells of amorphous InGaZnO₄, semicore potentials raised In's by 10%, Ga's by 9% and Zn's by 4%. No value here is corrected for that. In five defects' cells with the usual potentials, a cutoff of 600 eV or four k-points moved an element's in r²SCAN by under 1% on average. No larger cell was tried, and no second code has repeated a film. Against seven measured couplings of Zn, Ga and O in crystalline oxides and hydroxides, r²SCAN's median miss was 20%, which misses our bar of 15%, LAK's 20% and HSE06's 18%. r²SCAN's were 20 to 26% too small at three Ga, 43% at the one Zn, and up to 17% too large at three O. With semicore potentials, which we tried afterwards, its median miss was 18%. We found none at In or H, or in a film."], "members": [{"r²SCAN": 0.301, "LAK": 0.302, "HSE06": 0.303}, {"r²SCAN": 0.253, "LAK": 0.252, "HSE06": 0.255}, {"r²SCAN": 0.295, "LAK": 0.296, "HSE06": 0.297}, {"r²SCAN": 0.203, "LAK": 0.2, "HSE06": 0.204}, {"note": "Its form lies over another that a wider search found at its site.", "r²SCAN": 0.18, "LAK": 0.178, "HSE06": 0.181}, {"note": "Its form leaves a lasting rearrangement of the film.", "r²SCAN": 0.21, "LAK": 0.208, "HSE06": 0.211}, {"r²SCAN": 0.183, "LAK": 0.18, "HSE06": 0.184}, {"note": "Its form leaves a lasting rearrangement of the film.", "r²SCAN": 0.298, "LAK": 0.299, "HSE06": 0.299}, {"note": "Its form leaves a lasting rearrangement of the film.", "r²SCAN": 0.298, "LAK": 0.299, "HSE06": 0.299}, {"r²SCAN": 0.242, "LAK": 0.242, "HSE06": 0.244}, {"r²SCAN": 0.193, "HSE06": 0.193}, {"note": "Its form relaxes to another structure in HSE06.", "r²SCAN": 0.189, "LAK": 0.185, "HSE06": 0.189}, {"note": "Its form leaves a lasting rearrangement of the film.", "r²SCAN": 0.185, "LAK": 0.183, "HSE06": 0.185}, {"r²SCAN": 0.201, "LAK": 0.199, "HSE06": 0.202}, {"r²SCAN": 0.239, "LAK": 0.238, "HSE06": 0.242}, {"note": "Its form leaves a lasting rearrangement of the film.", "r²SCAN": 0.22, "LAK": 0.218, "HSE06": 0.221}, {"r²SCAN": 0.216, "LAK": 0.215, "HSE06": 0.217}, {"note": "Its form lies over another that a wider search found at its site.", "r²SCAN": 0.192, "LAK": 0.189, "HSE06": 0.193}, {"r²SCAN": 0.263, "LAK": 0.263, "HSE06": 0.265}, {"note": "Its form leaves a lasting rearrangement of the film. Its form relaxes to another structure in HSE06.", "r²SCAN": 0.261, "LAK": 0.261, "HSE06": 0.263}, {"r²SCAN": 0.174, "LAK": 0.17, "HSE06": 0.174}, {"r²SCAN": 0.112, "LAK": 0.106, "HSE06": 0.111}, {"r²SCAN": 0.202, "LAK": 0.2, "HSE06": 0.203}]}, {"quantity": "the size of ²H's C_Q at an H on metal at charge −1, in MHz", "methods_and_checks": ["Plane-wave PAW DFT in VASP 6.6.1, with the potentials In_d, Ga_d_GW, Zn, O and H, at 450 eV, in a periodic amorphous cell of about 72 metal atoms, made self-consistent at the one k-point (¼, ¼, ¼). Each run begins with a rough one in PBEsol, which in a charged cell gives a BRMIX warning, as it starts from neutral atoms. Every run is a single point at a structure that r²SCAN relaxed in our DFT code, in a cell that a learned potential had quenched. A defect's structure is a minimum from a search about one site. It needn't be the lowest there, nor its charge the stable one. The cell has one defect for about 100 O, and a uniform background cancels any charge. Its O are matched to the perfect film's by the least movement, which also names any vacant site, and a distance from the defect is from the nearest of that site and its H. r²SCAN and LAK are meta-GGAs, and HSE06 is a screened hybrid. A quadrupole coupling, as NMR sees it, is C_Q = eQV_zz/h, where V_zz is the largest principal value in size of the electric field gradient at the nucleus, with the atoms at rest and no spin. η is that tensor's asymmetry, from 0 to 1, and near 1 the sign of C_Q means little. Q is 2.85783 for ²H, −25.58 for ¹⁷O, 772 for ¹¹⁵In, 107 for ⁷¹Ga and 122 for ⁶⁷Zn, in mb (Pyykkö, Mol. Phys. 116, 1328, 2018), the last good to 8%. The cores are frozen, so their polarisation is left out. The atoms described are any H, any hydroxyl's O, the nearest metal to any H on metal and, where electrons are trapped, the nearby metal or pair of metals whose spheres gain most s electrons in r²SCAN. Beside an H, those must also match the metals that hold the electrons in our DFT code. If that leaves no O or no metal, the most changed one is added, which is that within 4 Å whose 1s level the defect moves most, up or down. In, Ga and Zn count as bonded to O within 2.65, 2.35 and 2.5 Å, and to H within 2.45, 2.2 and 2.25, and H to O within 1.3. Against PySCF's r²SCAN with all electrons in 11 small molecules, the gradients at In, Ga and Zn were on average 10 to 12% too small with the usual potentials, and 2 to 4% with semicore ones, which free the next s and p shells. With either they were about 4% too small at O, and 3% too large at H. In four cells of amorphous InGaZnO₄, semicore potentials raised In's by 10%, Ga's by 9% and Zn's by 4%. No value here is corrected for that. In five defects' cells with the usual potentials, a cutoff of 600 eV or four k-points moved an element's in r²SCAN by under 1% on average. No larger cell was tried, and no second code has repeated a film. Against seven measured couplings of Zn, Ga and O in crystalline oxides and hydroxides, r²SCAN's median miss was 20%, which misses our bar of 15%, LAK's 20% and HSE06's 18%. r²SCAN's were 20 to 26% too small at three Ga, 43% at the one Zn, and up to 17% too large at three O. With semicore potentials, which we tried afterwards, its median miss was 18%. We found none at In or H, or in a film."], "members": [{"note": "Its form is of a sort that usually isn't the lowest at this charge.", "r²SCAN": 0.038, "LAK": 0.04, "HSE06": 0.04}, {"note": "Its form is of a sort that usually isn't the lowest at this charge.", "r²SCAN": 0.043, "LAK": 0.045, "HSE06": 0.044}, {"note": "Its form leaves a lasting rearrangement of the film. Its form is of a sort that usually isn't the lowest at this charge.", "r²SCAN": 0.071, "LAK": 0.073, "HSE06": 0.072}, {"note": "Its form is of a sort that usually isn't the lowest at this charge.", "r²SCAN": 0.03, "LAK": 0.031, "HSE06": 0.031}, {"note": "Its form is of a sort that usually isn't the lowest at this charge.", "r²SCAN": 0.064, "LAK": 0.066, "HSE06": 0.067}, {"note": "Its form leaves a lasting rearrangement of the film. Its form is of a sort that usually isn't the lowest at this charge.", "r²SCAN": 0.048, "LAK": 0.05, "HSE06": 0.049}, {"note": "Its form is of a sort that usually isn't the lowest at this charge.", "r²SCAN": 0.036, "LAK": 0.037, "HSE06": 0.037}, {"note": "Its form leaves a lasting rearrangement of the film. Its form is of a sort that usually isn't the lowest at this charge.", "r²SCAN": 0.053, "LAK": 0.055, "HSE06": 0.055}, {"note": "Its form is of a sort that usually isn't the lowest at this charge.", "r²SCAN": 0.047, "LAK": 0.049, "HSE06": 0.047}, {"note": "Its form is of a sort that usually isn't the lowest at this charge.", "r²SCAN": 0.096, "LAK": 0.098, "HSE06": 0.099}, {"note": "Its form is of a sort that usually isn't the lowest at this charge.", "r²SCAN": 0.022, "LAK": 0.023, "HSE06": 0.023}, {"note": "Its form is of a sort that usually isn't the lowest at this charge.", "r²SCAN": 0.063, "LAK": 0.066, "HSE06": 0.065}, {"note": "Its form is of a sort that usually isn't the lowest at this charge.", "r²SCAN": 0.032, "LAK": 0.034, "HSE06": 0.033}, {"note": "Its form is of a sort that usually isn't the lowest at this charge.", "r²SCAN": 0.024, "LAK": 0.025, "HSE06": 0.025}, {"note": "Its form leaves a lasting rearrangement of the film. Its form is of a sort that usually isn't the lowest at this charge.", "r²SCAN": 0.071, "LAK": 0.074, "HSE06": 0.074}, {"note": "Its form is of a sort that usually isn't the lowest at this charge.", "r²SCAN": 0.09, "LAK": 0.092, "HSE06": 0.094}, {"note": "Its form is of a sort that usually isn't the lowest at this charge.", "r²SCAN": 0.042, "LAK": 0.043, "HSE06": 0.043}, {"note": "Its form is of a sort that usually isn't the lowest at this charge.", "r²SCAN": 0.037, "LAK": 0.038, "HSE06": 0.038}, {"note": "Its form is of a sort that usually isn't the lowest at this charge.", "r²SCAN": 0.07, "LAK": 0.072, "HSE06": 0.072}, {"note": "Its form is of a sort that usually isn't the lowest at this charge.", "r²SCAN": 0.049, "LAK": 0.051, "HSE06": 0.05}, {"note": "Its form is of a sort that usually isn't the lowest at this charge.", "r²SCAN": 0.056, "LAK": 0.058, "HSE06": 0.057}, {"note": "Its form leaves a lasting rearrangement of the film. Its form is of a sort that usually isn't the lowest at this charge.", "r²SCAN": 0.063, "LAK": 0.065, "HSE06": 0.066}, {"note": "Its form leaves a lasting rearrangement of the film. Its form is of a sort that usually isn't the lowest at this charge.", "r²SCAN": 0.071, "LAK": 0.074, "HSE06": 0.073}, {"note": "Its form is of a sort that usually isn't the lowest at this charge.", "r²SCAN": 0.027, "LAK": 0.028, "HSE06": 0.028}], "agreement": {"margin": 0.002, "all methods": {"on_each_member's_sign": {"agree": 24, "disagree": 0}, "on_each_pair's_order": {"agree": 257, "disagree": 0, "too_close_to_tell": 19}}, "LAK against r²SCAN": {"on_each_member's_sign": {"agree": 24, "disagree": 0}, "on_each_pair's_order": {"agree": 258, "disagree": 0, "too_close_to_tell": 18}, "mean_difference": 0.00183, "mean_absolute_difference_as_percent_of_the_mean_size": 3.5, "mean_absolute_difference_in_changes_between_members_as_percent_of_their_mean_size": 2.8}, "HSE06 against r²SCAN": {"on_each_member's_sign": {"agree": 24, "disagree": 0}, "on_each_pair's_order": {"agree": 257, "disagree": 0, "too_close_to_tell": 19}, "mean_difference": 0.00163, "mean_absolute_difference_as_percent_of_the_mean_size": 3.1, "mean_absolute_difference_in_changes_between_members_as_percent_of_their_mean_size": 4.4}}}, {"quantity": "the size of ²H's C_Q at a hydroxyl's H at charge −1 (with two electrons trapped on metals), in MHz", "methods_and_checks": ["Plane-wave PAW DFT in VASP 6.6.1, with the potentials In_d, Ga_d_GW, Zn, O and H, at 450 eV, in a periodic amorphous cell of about 72 metal atoms, made self-consistent at the one k-point (¼, ¼, ¼). Each run begins with a rough one in PBEsol, which in a charged cell gives a BRMIX warning, as it starts from neutral atoms. Every run is a single point at a structure that r²SCAN relaxed in our DFT code, in a cell that a learned potential had quenched. A defect's structure is a minimum from a search about one site. It needn't be the lowest there, nor its charge the stable one. The cell has one defect for about 100 O, and a uniform background cancels any charge. Its O are matched to the perfect film's by the least movement, which also names any vacant site, and a distance from the defect is from the nearest of that site and its H. r²SCAN and LAK are meta-GGAs, and HSE06 is a screened hybrid. A quadrupole coupling, as NMR sees it, is C_Q = eQV_zz/h, where V_zz is the largest principal value in size of the electric field gradient at the nucleus, with the atoms at rest and no spin. η is that tensor's asymmetry, from 0 to 1, and near 1 the sign of C_Q means little. Q is 2.85783 for ²H, −25.58 for ¹⁷O, 772 for ¹¹⁵In, 107 for ⁷¹Ga and 122 for ⁶⁷Zn, in mb (Pyykkö, Mol. Phys. 116, 1328, 2018), the last good to 8%. The cores are frozen, so their polarisation is left out. The atoms described are any H, any hydroxyl's O, the nearest metal to any H on metal and, where electrons are trapped, the nearby metal or pair of metals whose spheres gain most s electrons in r²SCAN. Beside an H, those must also match the metals that hold the electrons in our DFT code. If that leaves no O or no metal, the most changed one is added, which is that within 4 Å whose 1s level the defect moves most, up or down. In, Ga and Zn count as bonded to O within 2.65, 2.35 and 2.5 Å, and to H within 2.45, 2.2 and 2.25, and H to O within 1.3. Against PySCF's r²SCAN with all electrons in 11 small molecules, the gradients at In, Ga and Zn were on average 10 to 12% too small with the usual potentials, and 2 to 4% with semicore ones, which free the next s and p shells. With either they were about 4% too small at O, and 3% too large at H. In four cells of amorphous InGaZnO₄, semicore potentials raised In's by 10%, Ga's by 9% and Zn's by 4%. No value here is corrected for that. In five defects' cells with the usual potentials, a cutoff of 600 eV or four k-points moved an element's in r²SCAN by under 1% on average. No larger cell was tried, and no second code has repeated a film. Against seven measured couplings of Zn, Ga and O in crystalline oxides and hydroxides, r²SCAN's median miss was 20%, which misses our bar of 15%, LAK's 20% and HSE06's 18%. r²SCAN's were 20 to 26% too small at three Ga, 43% at the one Zn, and up to 17% too large at three O. With semicore potentials, which we tried afterwards, its median miss was 18%. We found none at In or H, or in a film."], "members": [{"note": "Its form is shallow in r²SCAN, and may ionise in a larger cell. Its form lies over another that a wider search found at its site. Its form is of a sort that in HSE06 is almost never as stable as charge +1, except in Ga-rich films with no In.", "r²SCAN": 0.221, "LAK": 0.219, "HSE06": 0.222}, {"note": "Its form is shallow in r²SCAN, and may ionise in a larger cell. Its form leaves a lasting rearrangement of the film. Its form lies over another that a wider search found at its site. Its form is of a sort that in HSE06 is almost never as stable as charge +1, except in Ga-rich films with no In.", "r²SCAN": 0.242, "LAK": 0.24, "HSE06": 0.244}, {"note": "Its form is shallow in r²SCAN, and may ionise in a larger cell. Its form is of a sort that in HSE06 is almost never as stable as charge +1, except in Ga-rich films with no In.", "r²SCAN": 0.228, "LAK": 0.226, "HSE06": 0.229}, {"note": "Its form is shallow in r²SCAN, and may ionise in a larger cell. Its form leaves a lasting rearrangement of the film. Its form is of a sort that in HSE06 is almost never as stable as charge +1, except in Ga-rich films with no In.", "r²SCAN": 0.234, "LAK": 0.233, "HSE06": 0.236}, {"note": "Its form is shallow in r²SCAN, and may ionise in a larger cell. Its form leaves a lasting rearrangement of the film. Its form is of a sort that in HSE06 is almost never as stable as charge +1, except in Ga-rich films with no In.", "r²SCAN": 0.142, "LAK": 0.137, "HSE06": 0.142}, {"note": "Its form is of a sort that in HSE06 is almost never as stable as charge +1, except in Ga-rich films with no In.", "r²SCAN": 0.066, "LAK": 0.06, "HSE06": 0.064}, {"note": "Its form leaves a lasting rearrangement of the film. Its form is of a sort that in HSE06 is almost never as stable as charge +1, except in Ga-rich films with no In.", "r²SCAN": 0.174, "LAK": 0.171, "HSE06": 0.174}, {"note": "Its form is shallow in r²SCAN, and may ionise in a larger cell. Its form leaves a lasting rearrangement of the film. Its form is of a sort that in HSE06 is almost never as stable as charge +1, except in Ga-rich films with no In.", "r²SCAN": 0.272, "LAK": 0.272, "HSE06": 0.274}, {"note": "Its form is shallow in r²SCAN, and may ionise in a larger cell. Its form leaves a lasting rearrangement of the film. Its form lies over another that a wider search found at its site. Its form is of a sort that in HSE06 is almost never as stable as charge +1, except in Ga-rich films with no In.", "r²SCAN": 0.189, "LAK": 0.186}, {"note": "Its form is shallow in r²SCAN, and may ionise in a larger cell. Its form leaves a lasting rearrangement of the film. Its form is of a sort that in HSE06 is almost never as stable as charge +1, except in Ga-rich films with no In.", "r²SCAN": 0.296, "LAK": 0.296, "HSE06": 0.297}, {"note": "Its form is shallow in r²SCAN, and may ionise in a larger cell. Its form is of a sort that in HSE06 is almost never as stable as charge +1, except in Ga-rich films with no In. Its form relaxes to another structure in HSE06.", "r²SCAN": 0.247, "LAK": 0.246, "HSE06": 0.249}, {"note": "Its form is shallow in r²SCAN, and may ionise in a larger cell. Its form is of a sort that in HSE06 is almost never as stable as charge +1, except in Ga-rich films with no In.", "r²SCAN": 0.155, "LAK": 0.15, "HSE06": 0.156}, {"note": "Its form is shallow in r²SCAN, and may ionise in a larger cell. Its form leaves a lasting rearrangement of the film. Its form is of a sort that in HSE06 is almost never as stable as charge +1, except in Ga-rich films with no In.", "r²SCAN": 0.17, "LAK": 0.167, "HSE06": 0.171}, {"note": "Its form leaves a lasting rearrangement of the film. Its form lies over another that a wider search found at its site. Its form is of a sort that in HSE06 is almost never as stable as charge +1, except in Ga-rich films with no In. Its form relaxes to another structure in HSE06.", "r²SCAN": 0.208, "LAK": 0.206, "HSE06": 0.209}, {"note": "Its form leaves a lasting rearrangement of the film. Its form is of a sort that in HSE06 is almost never as stable as charge +1, except in Ga-rich films with no In.", "r²SCAN": 0.223, "LAK": 0.222, "HSE06": 0.224}, {"note": "Its form is shallow in r²SCAN, and may ionise in a larger cell. Its form leaves a lasting rearrangement of the film. Its form is of a sort that in HSE06 is almost never as stable as charge +1, except in Ga-rich films with no In.", "r²SCAN": 0.18, "LAK": 0.178, "HSE06": 0.18}, {"note": "Its form is shallow in r²SCAN, and may ionise in a larger cell. Its form leaves a lasting rearrangement of the film. Its form is of a sort that in HSE06 is almost never as stable as charge +1, except in Ga-rich films with no In.", "r²SCAN": 0.275, "LAK": 0.275, "HSE06": 0.277}, {"note": "Its form is shallow in r²SCAN, and may ionise in a larger cell. Its form leaves a lasting rearrangement of the film. Its form is of a sort that in HSE06 is almost never as stable as charge +1, except in Ga-rich films with no In.", "r²SCAN": 0.248, "LAK": 0.247, "HSE06": 0.25}, {"note": "Its form is shallow in r²SCAN, and may ionise in a larger cell. Its form lies over another that a wider search found at its site. Its form is of a sort that in HSE06 is almost never as stable as charge +1, except in Ga-rich films with no In.", "r²SCAN": 0.292, "LAK": 0.292, "HSE06": 0.293}, {"note": "Its form is shallow in r²SCAN, and may ionise in a larger cell. Its form leaves a lasting rearrangement of the film. Its form lies over another that a wider search found at its site. Its form is of a sort that in HSE06 is almost never as stable as charge +1, except in Ga-rich films with no In.", "r²SCAN": 0.058, "LAK": 0.052, "HSE06": 0.056}, {"note": "Its form leaves a lasting rearrangement of the film. Its form is of a sort that in HSE06 is almost never as stable as charge +1, except in Ga-rich films with no In.", "r²SCAN": 0.299, "LAK": 0.3, "HSE06": 0.302}, {"note": "Its form leaves a lasting rearrangement of the film. Its form is of a sort that in HSE06 is almost never as stable as charge +1, except in Ga-rich films with no In.", "r²SCAN": 0.231, "LAK": 0.229, "HSE06": 0.233}, {"note": "Its form is shallow in r²SCAN, and may ionise in a larger cell. Its form leaves a lasting rearrangement of the film. Its form is of a sort that in HSE06 is almost never as stable as charge +1, except in Ga-rich films with no In.", "r²SCAN": 0.199, "LAK": 0.196, "HSE06": 0.2}, {"note": "Its form is shallow in r²SCAN, and may ionise in a larger cell. Its form leaves a lasting rearrangement of the film. Its form lies over another that a wider search found at its site. Its form is of a sort that in HSE06 is almost never as stable as charge +1, except in Ga-rich films with no In. Its form relaxes to another structure in HSE06.", "r²SCAN": 0.186, "LAK": 0.184, "HSE06": 0.187}, {"note": "Its form is shallow in r²SCAN, and may ionise in a larger cell. Its form is of a sort that in HSE06 is almost never as stable as charge +1, except in Ga-rich films with no In.", "r²SCAN": 0.179, "LAK": 0.176, "HSE06": 0.179}, {"note": "Its form is shallow in r²SCAN, and may ionise in a larger cell. Its form is of a sort that in HSE06 is almost never as stable as charge +1, except in Ga-rich films with no In.", "r²SCAN": 0.25, "LAK": 0.249, "HSE06": 0.252}]}, {"quantity": "the size of ¹¹⁵In's C_Q at the most changed metal within 4 Å at charge +1, in MHz", "methods_and_checks": ["Plane-wave PAW DFT in VASP 6.6.1, with the potentials In_d, Ga_d_GW, Zn, O and H, at 450 eV, in a periodic amorphous cell of about 72 metal atoms, made self-consistent at the one k-point (¼, ¼, ¼). Each run begins with a rough one in PBEsol, which in a charged cell gives a BRMIX warning, as it starts from neutral atoms. Every run is a single point at a structure that r²SCAN relaxed in our DFT code, in a cell that a learned potential had quenched. A defect's structure is a minimum from a search about one site. It needn't be the lowest there, nor its charge the stable one. The cell has one defect for about 100 O, and a uniform background cancels any charge. Its O are matched to the perfect film's by the least movement, which also names any vacant site, and a distance from the defect is from the nearest of that site and its H. r²SCAN and LAK are meta-GGAs, and HSE06 is a screened hybrid. A quadrupole coupling, as NMR sees it, is C_Q = eQV_zz/h, where V_zz is the largest principal value in size of the electric field gradient at the nucleus, with the atoms at rest and no spin. η is that tensor's asymmetry, from 0 to 1, and near 1 the sign of C_Q means little. Q is 2.85783 for ²H, −25.58 for ¹⁷O, 772 for ¹¹⁵In, 107 for ⁷¹Ga and 122 for ⁶⁷Zn, in mb (Pyykkö, Mol. Phys. 116, 1328, 2018), the last good to 8%. The cores are frozen, so their polarisation is left out. The atoms described are any H, any hydroxyl's O, the nearest metal to any H on metal and, where electrons are trapped, the nearby metal or pair of metals whose spheres gain most s electrons in r²SCAN. Beside an H, those must also match the metals that hold the electrons in our DFT code. If that leaves no O or no metal, the most changed one is added, which is that within 4 Å whose 1s level the defect moves most, up or down. In, Ga and Zn count as bonded to O within 2.65, 2.35 and 2.5 Å, and to H within 2.45, 2.2 and 2.25, and H to O within 1.3. Against PySCF's r²SCAN with all electrons in 11 small molecules, the gradients at In, Ga and Zn were on average 10 to 12% too small with the usual potentials, and 2 to 4% with semicore ones, which free the next s and p shells. With either they were about 4% too small at O, and 3% too large at H. In four cells of amorphous InGaZnO₄, semicore potentials raised In's by 10%, Ga's by 9% and Zn's by 4%. No value here is corrected for that. In five defects' cells with the usual potentials, a cutoff of 600 eV or four k-points moved an element's in r²SCAN by under 1% on average. No larger cell was tried, and no second code has repeated a film. Against seven measured couplings of Zn, Ga and O in crystalline oxides and hydroxides, r²SCAN's median miss was 20%, which misses our bar of 15%, LAK's 20% and HSE06's 18%. r²SCAN's were 20 to 26% too small at three Ga, 43% at the one Zn, and up to 17% too large at three O. With semicore potentials, which we tried afterwards, its median miss was 18%. We found none at In or H, or in a film."], "members": [{"member": "cell 1, site 108, In 31 (6 O)", "r²SCAN": 78.0, "LAK": 78.0, "HSE06": 81.0}, {"member": "cell 1, site 110, In 7 (6 O)", "r²SCAN": 130.0, "LAK": 128.0, "HSE06": 136.0}, {"member": "cell 1, site 118, In 6 (6 O)", "r²SCAN": 132.0, "LAK": 130.0, "HSE06": 139.0}, {"member": "cell 2, site 113, In 39 (5 O)", "note": "Its form lies over another that a wider search found at its site.", "r²SCAN": 300.0, "LAK": 296.0, "HSE06": 316.0}, {"member": "cell 2, site 113, from a later search, In 39 (6 O)", "note": "Its form leaves a lasting rearrangement of the film.", "r²SCAN": 219.0, "LAK": 218.0, "HSE06": 227.0}, {"member": "cell 3, site 114, In 30 (5 O)", "r²SCAN": 190.0, "LAK": 186.0, "HSE06": 196.0}, {"member": "cell 3, site 164, In 26 (5 O)", "r²SCAN": 313.0, "LAK": 308.0, "HSE06": 328.0}, {"member": "cell 4, site 110, In 10 (5 O)", "note": "Its form leaves a lasting rearrangement of the film.", "r²SCAN": 360.0, "LAK": 355.0, "HSE06": 379.0}, {"member": "cell 4, site 84, In 13 (5 O)", "r²SCAN": 244.0, "LAK": 243.0, "HSE06": 256.0}, {"member": "cell 5, site 82, In 33 (5 O)", "r²SCAN": 186.0, "LAK": 183.0, "HSE06": 193.0}, {"member": "cell 5, site 89, In 29 (5 O)", "r²SCAN": 242.0, "LAK": 238.0, "HSE06": 255.0}, {"member": "cell 6, site 122, In 23 (5 O)", "note": "Its form leaves a lasting rearrangement of the film. Its form relaxes to another structure in HSE06.", "r²SCAN": 261.0, "LAK": 258.0, "HSE06": 275.0}, {"member": "cell 6, site 130, In 38 (5 O)", "r²SCAN": 270.0, "LAK": 266.0, "HSE06": 282.0}, {"member": "cell 6, site 143, In 27 (6 O)", "r²SCAN": 190.0, "LAK": 188.0, "HSE06": 199.0}], "agreement": {"margin": 2.0, "all methods": {"on_each_member's_sign": {"agree": 14, "disagree": 0}, "on_each_pair's_order": {"agree": 88, "disagree": 0, "too_close_to_tell": 3}}, "LAK against r²SCAN": {"on_each_member's_sign": {"agree": 14, "disagree": 0}, "on_each_pair's_order": {"agree": 88, "disagree": 0, "too_close_to_tell": 3}, "mean_difference": -2.86, "mean_absolute_difference_as_percent_of_the_mean_size": 1.3, "mean_absolute_difference_in_changes_between_members_as_percent_of_their_mean_size": 2.0}, "HSE06 against r²SCAN": {"on_each_member's_sign": {"agree": 14, "disagree": 0}, "on_each_pair's_order": {"agree": 88, "disagree": 0, "too_close_to_tell": 3}, "mean_difference": 10.5, "mean_absolute_difference_as_percent_of_the_mean_size": 4.7, "mean_absolute_difference_in_changes_between_members_as_percent_of_their_mean_size": 5.9}}}, {"quantity": "the size of ¹¹⁵In's C_Q at a metal with a share of the trapped electrons at charge −1 (with two electrons trapped on metals), in MHz", "methods_and_checks": ["Plane-wave PAW DFT in VASP 6.6.1, with the potentials In_d, Ga_d_GW, Zn, O and H, at 450 eV, in a periodic amorphous cell of about 72 metal atoms, made self-consistent at the one k-point (¼, ¼, ¼). Each run begins with a rough one in PBEsol, which in a charged cell gives a BRMIX warning, as it starts from neutral atoms. Every run is a single point at a structure that r²SCAN relaxed in our DFT code, in a cell that a learned potential had quenched. A defect's structure is a minimum from a search about one site. It needn't be the lowest there, nor its charge the stable one. The cell has one defect for about 100 O, and a uniform background cancels any charge. Its O are matched to the perfect film's by the least movement, which also names any vacant site, and a distance from the defect is from the nearest of that site and its H. r²SCAN and LAK are meta-GGAs, and HSE06 is a screened hybrid. A quadrupole coupling, as NMR sees it, is C_Q = eQV_zz/h, where V_zz is the largest principal value in size of the electric field gradient at the nucleus, with the atoms at rest and no spin. η is that tensor's asymmetry, from 0 to 1, and near 1 the sign of C_Q means little. Q is 2.85783 for ²H, −25.58 for ¹⁷O, 772 for ¹¹⁵In, 107 for ⁷¹Ga and 122 for ⁶⁷Zn, in mb (Pyykkö, Mol. Phys. 116, 1328, 2018), the last good to 8%. The cores are frozen, so their polarisation is left out. The atoms described are any H, any hydroxyl's O, the nearest metal to any H on metal and, where electrons are trapped, the nearby metal or pair of metals whose spheres gain most s electrons in r²SCAN. Beside an H, those must also match the metals that hold the electrons in our DFT code. If that leaves no O or no metal, the most changed one is added, which is that within 4 Å whose 1s level the defect moves most, up or down. In, Ga and Zn count as bonded to O within 2.65, 2.35 and 2.5 Å, and to H within 2.45, 2.2 and 2.25, and H to O within 1.3. Against PySCF's r²SCAN with all electrons in 11 small molecules, the gradients at In, Ga and Zn were on average 10 to 12% too small with the usual potentials, and 2 to 4% with semicore ones, which free the next s and p shells. With either they were about 4% too small at O, and 3% too large at H. In four cells of amorphous InGaZnO₄, semicore potentials raised In's by 10%, Ga's by 9% and Zn's by 4%. No value here is corrected for that. In five defects' cells with the usual potentials, a cutoff of 600 eV or four k-points moved an element's in r²SCAN by under 1% on average. No larger cell was tried, and no second code has repeated a film. Against seven measured couplings of Zn, Ga and O in crystalline oxides and hydroxides, r²SCAN's median miss was 20%, which misses our bar of 15%, LAK's 20% and HSE06's 18%. r²SCAN's were 20 to 26% too small at three Ga, 43% at the one Zn, and up to 17% too large at three O. With semicore potentials, which we tried afterwards, its median miss was 18%. We found none at In or H, or in a film."], "members": [{"member": "cell 1, site 108, In 39 (4 O)", "note": "Its form is shallow in r²SCAN, and may ionise in a larger cell. Its form lies over another that a wider search found at its site. Its form is of a sort that in HSE06 is almost never as stable as charge +1, except in Ga-rich films with no In.", "r²SCAN": 185.0, "LAK": 183.0, "HSE06": 194.0}, {"member": "cell 1, site 110, In 16 (5 O)", "note": "Its form is shallow in r²SCAN, and may ionise in a larger cell. Its form leaves a lasting rearrangement of the film. Its form lies over another that a wider search found at its site. Its form is of a sort that in HSE06 is almost never as stable as charge +1, except in Ga-rich films with no In.", "r²SCAN": 121.0, "LAK": 125.0, "HSE06": 132.0}, {"member": "cell 1, site 118, In 24 (5 O)", "note": "Its form is shallow in r²SCAN, and may ionise in a larger cell. Its form is of a sort that in HSE06 is almost never as stable as charge +1, except in Ga-rich films with no In.", "r²SCAN": 224.0, "LAK": 229.0, "HSE06": 240.0}, {"member": "cell 1, site 163, In 20 (4 O)", "note": "Its form is shallow in r²SCAN, and may ionise in a larger cell. Its form leaves a lasting rearrangement of the film. Its form is of a sort that in HSE06 is almost never as stable as charge +1, except in Ga-rich films with no In.", "r²SCAN": 206.0, "LAK": 220.0, "HSE06": 217.0}, {"member": "cell 2, site 113, In 24 (4 O)", "note": "Its form is shallow in r²SCAN, and may ionise in a larger cell. Its form leaves a lasting rearrangement of the film. Its form is of a sort that in HSE06 is almost never as stable as charge +1, except in Ga-rich films with no In.", "r²SCAN": 211.0, "LAK": 217.0, "HSE06": 227.0}, {"member": "cell 2, site 113, In 7 (4 O)", "note": "Its form is shallow in r²SCAN, and may ionise in a larger cell. Its form leaves a lasting rearrangement of the film. Its form is of a sort that in HSE06 is almost never as stable as charge +1, except in Ga-rich films with no In.", "r²SCAN": 275.0, "LAK": 281.0, "HSE06": 297.0}, {"member": "cell 2, site 135, In 14 (3 O)", "note": "Its form is of a sort that in HSE06 is almost never as stable as charge +1, except in Ga-rich films with no In.", "r²SCAN": 295.0, "LAK": 316.0, "HSE06": 317.0}, {"member": "cell 2, site 151, In 17 (3 O)", "note": "Its form leaves a lasting rearrangement of the film. Its form is of a sort that in HSE06 is almost never as stable as charge +1, except in Ga-rich films with no In.", "r²SCAN": 319.0, "LAK": 320.0, "HSE06": 335.0}, {"member": "cell 2, site 151, In 22 (5 O)", "note": "Its form leaves a lasting rearrangement of the film. Its form is of a sort that in HSE06 is almost never as stable as charge +1, except in Ga-rich films with no In.", "r²SCAN": 233.0, "LAK": 235.0, "HSE06": 245.0}, {"member": "cell 2, site 94, In 35 (4 O)", "note": "Its form is shallow in r²SCAN, and may ionise in a larger cell. Its form leaves a lasting rearrangement of the film. Its form is of a sort that in HSE06 is almost never as stable as charge +1, except in Ga-rich films with no In.", "r²SCAN": 152.0, "LAK": 165.0, "HSE06": 164.0}, {"member": "cell 2, site 94, In 9 (5 O)", "note": "Its form is shallow in r²SCAN, and may ionise in a larger cell. Its form leaves a lasting rearrangement of the film. Its form is of a sort that in HSE06 is almost never as stable as charge +1, except in Ga-rich films with no In.", "r²SCAN": 254.0, "LAK": 272.0, "HSE06": 274.0}, {"member": "cell 3, site 105, In 19 (4 O)", "note": "Its form is shallow in r²SCAN, and may ionise in a larger cell. Its form leaves a lasting rearrangement of the film. Its form lies over another that a wider search found at its site. Its form is of a sort that in HSE06 is almost never as stable as charge +1, except in Ga-rich films with no In.", "r²SCAN": 330.0, "LAK": 341.0, "HSE06": 356.0}, {"member": "cell 3, site 105, from a search of the whole cell, In 16 (4 O)", "note": "Its form is shallow in r²SCAN, and may ionise in a larger cell. Its form leaves a lasting rearrangement of the film. Its form is of a sort that in HSE06 is almost never as stable as charge +1, except in Ga-rich films with no In.", "r²SCAN": 176.0, "LAK": 200.0, "HSE06": 198.0}, {"member": "cell 3, site 114, In 0 (4 O)", "note": "Its form is shallow in r²SCAN, and may ionise in a larger cell. Its form is of a sort that in HSE06 is almost never as stable as charge +1, except in Ga-rich films with no In. Its form relaxes to another structure in HSE06.", "r²SCAN": 298.0, "LAK": 314.0, "HSE06": 320.0}, {"member": "cell 3, site 125, In 22 (5 O)", "note": "Its form is shallow in r²SCAN, and may ionise in a larger cell. Its form is of a sort that in HSE06 is almost never as stable as charge +1, except in Ga-rich films with no In.", "r²SCAN": 209.0, "LAK": 208.0, "HSE06": 221.0}, {"member": "cell 3, site 125, In 32 (4 O)", "note": "Its form is shallow in r²SCAN, and may ionise in a larger cell. Its form is of a sort that in HSE06 is almost never as stable as charge +1, except in Ga-rich films with no In.", "r²SCAN": 145.0, "LAK": 158.0, "HSE06": 159.0}, {"member": "cell 3, site 164, In 10 (3 O)", "note": "Its form is shallow in r²SCAN, and may ionise in a larger cell. Its form leaves a lasting rearrangement of the film. Its form is of a sort that in HSE06 is almost never as stable as charge +1, except in Ga-rich films with no In.", "r²SCAN": 243.0, "LAK": 250.0, "HSE06": 260.0}, {"member": "cell 4, site 101, In 32 (4 O)", "note": "Its form leaves a lasting rearrangement of the film. Its form lies over another that a wider search found at its site. Its form is of a sort that in HSE06 is almost never as stable as charge +1, except in Ga-rich films with no In. Its form relaxes to another structure in HSE06.", "r²SCAN": 292.0, "LAK": 305.0, "HSE06": 314.0}, {"member": "cell 4, site 110, In 37 (4 O)", "note": "Its form leaves a lasting rearrangement of the film. Its form is of a sort that in HSE06 is almost never as stable as charge +1, except in Ga-rich films with no In.", "r²SCAN": 206.0, "LAK": 217.0, "HSE06": 218.0}, {"member": "cell 4, site 110, In 8 (4 O)", "note": "Its form leaves a lasting rearrangement of the film. Its form is of a sort that in HSE06 is almost never as stable as charge +1, except in Ga-rich films with no In.", "r²SCAN": 268.0, "LAK": 277.0, "HSE06": 284.0}, {"member": "cell 4, site 115, In 19 (3 O)", "note": "Its form is shallow in r²SCAN, and may ionise in a larger cell. Its form leaves a lasting rearrangement of the film. Its form is of a sort that in HSE06 is almost never as stable as charge +1, except in Ga-rich films with no In.", "r²SCAN": 422.0, "LAK": 433.0, "HSE06": 453.0}, {"member": "cell 4, site 84, In 34 (4 O)", "note": "Its form is shallow in r²SCAN, and may ionise in a larger cell. Its form leaves a lasting rearrangement of the film. Its form is of a sort that in HSE06 is almost never as stable as charge +1, except in Ga-rich films with no In.", "r²SCAN": 144.0, "LAK": 152.0, "HSE06": 160.0}, {"member": "cell 5, site 160, In 6 (3 O)", "note": "Its form is shallow in r²SCAN, and may ionise in a larger cell. Its form leaves a lasting rearrangement of the film. Its form is of a sort that in HSE06 is almost never as stable as charge +1, except in Ga-rich films with no In.", "r²SCAN": 364.0, "LAK": 377.0, "HSE06": 389.0}, {"member": "cell 5, site 82, In 6 (4 O)", "note": "Its form is shallow in r²SCAN, and may ionise in a larger cell. Its form lies over another that a wider search found at its site. Its form is of a sort that in HSE06 is almost never as stable as charge +1, except in Ga-rich films with no In.", "r²SCAN": 217.0, "LAK": 222.0, "HSE06": 232.0}, {"member": "cell 5, site 83, In 30 (3 O)", "note": "Its form is shallow in r²SCAN, and may ionise in a larger cell. Its form leaves a lasting rearrangement of the film. Its form lies over another that a wider search found at its site. Its form is of a sort that in HSE06 is almost never as stable as charge +1, except in Ga-rich films with no In.", "r²SCAN": 182.0, "LAK": 186.0, "HSE06": 188.0}, {"member": "cell 6, site 122, In 3 (3 O)", "note": "Its form leaves a lasting rearrangement of the film. Its form is of a sort that in HSE06 is almost never as stable as charge +1, except in Ga-rich films with no In.", "r²SCAN": 370.0, "LAK": 381.0, "HSE06": 394.0}, {"member": "cell 6, site 130, In 39 (4 O)", "note": "Its form is shallow in r²SCAN, and may ionise in a larger cell. Its form leaves a lasting rearrangement of the film. Its form is of a sort that in HSE06 is almost never as stable as charge +1, except in Ga-rich films with no In.", "r²SCAN": 86.0, "LAK": 96.0, "HSE06": 98.0}, {"member": "cell 6, site 130, In 5 (5 O)", "note": "Its form is shallow in r²SCAN, and may ionise in a larger cell. Its form leaves a lasting rearrangement of the film. Its form is of a sort that in HSE06 is almost never as stable as charge +1, except in Ga-rich films with no In.", "r²SCAN": 137.0, "LAK": 155.0, "HSE06": 156.0}, {"member": "cell 6, site 143, In 39 (4 O)", "note": "Its form is shallow in r²SCAN, and may ionise in a larger cell. Its form leaves a lasting rearrangement of the film. Its form lies over another that a wider search found at its site. Its form is of a sort that in HSE06 is almost never as stable as charge +1, except in Ga-rich films with no In. Its form relaxes to another structure in HSE06.", "r²SCAN": 77.0, "LAK": 74.0, "HSE06": 77.0}, {"member": "cell 6, site 143, In 5 (5 O)", "note": "Its form is shallow in r²SCAN, and may ionise in a larger cell. Its form leaves a lasting rearrangement of the film. Its form lies over another that a wider search found at its site. Its form is of a sort that in HSE06 is almost never as stable as charge +1, except in Ga-rich films with no In. Its form relaxes to another structure in HSE06.", "r²SCAN": 234.0, "LAK": 247.0, "HSE06": 256.0}, {"member": "cell 6, site 143, from a search of the whole cell, In 17 (3 O)", "note": "Its form is shallow in r²SCAN, and may ionise in a larger cell. Its form is of a sort that in HSE06 is almost never as stable as charge +1, except in Ga-rich films with no In.", "r²SCAN": 314.0, "LAK": 319.0, "HSE06": 332.0}, {"member": "cell 6, site 78, In 18 (4 O)", "note": "Its form is shallow in r²SCAN, and may ionise in a larger cell. Its form is of a sort that in HSE06 is almost never as stable as charge +1, except in Ga-rich films with no In.", "r²SCAN": 280.0, "LAK": 296.0, "HSE06": 306.0}], "agreement": {"margin": 2.0, "all methods": {"on_each_member's_sign": {"agree": 32, "disagree": 0}, "on_each_pair's_order": {"agree": 481, "disagree": 7, "too_close_to_tell": 8}}, "LAK against r²SCAN": {"on_each_member's_sign": {"agree": 32, "disagree": 0}, "on_each_pair's_order": {"agree": 481, "disagree": 7, "too_close_to_tell": 8}, "mean_difference": 9.44, "mean_absolute_difference_as_percent_of_the_mean_size": 4.2, "mean_absolute_difference_in_changes_between_members_as_percent_of_their_mean_size": 7.9}, "HSE06 against r²SCAN": {"on_each_member's_sign": {"agree": 32, "disagree": 0}, "on_each_pair's_order": {"agree": 490, "disagree": 2, "too_close_to_tell": 4}, "mean_difference": 17.0, "mean_absolute_difference_as_percent_of_the_mean_size": 7.3, "mean_absolute_difference_in_changes_between_members_as_percent_of_their_mean_size": 7.7}}}, {"quantity": "the size of ¹⁷O's C_Q at a hydroxyl's O at charge −1 (with two electrons trapped on metals), in MHz", "methods_and_checks": ["Plane-wave PAW DFT in VASP 6.6.1, with the potentials In_d, Ga_d_GW, Zn, O and H, at 450 eV, in a periodic amorphous cell of about 72 metal atoms, made self-consistent at the one k-point (¼, ¼, ¼). Each run begins with a rough one in PBEsol, which in a charged cell gives a BRMIX warning, as it starts from neutral atoms. Every run is a single point at a structure that r²SCAN relaxed in our DFT code, in a cell that a learned potential had quenched. A defect's structure is a minimum from a search about one site. It needn't be the lowest there, nor its charge the stable one. The cell has one defect for about 100 O, and a uniform background cancels any charge. Its O are matched to the perfect film's by the least movement, which also names any vacant site, and a distance from the defect is from the nearest of that site and its H. r²SCAN and LAK are meta-GGAs, and HSE06 is a screened hybrid. A quadrupole coupling, as NMR sees it, is C_Q = eQV_zz/h, where V_zz is the largest principal value in size of the electric field gradient at the nucleus, with the atoms at rest and no spin. η is that tensor's asymmetry, from 0 to 1, and near 1 the sign of C_Q means little. Q is 2.85783 for ²H, −25.58 for ¹⁷O, 772 for ¹¹⁵In, 107 for ⁷¹Ga and 122 for ⁶⁷Zn, in mb (Pyykkö, Mol. Phys. 116, 1328, 2018), the last good to 8%. The cores are frozen, so their polarisation is left out. The atoms described are any H, any hydroxyl's O, the nearest metal to any H on metal and, where electrons are trapped, the nearby metal or pair of metals whose spheres gain most s electrons in r²SCAN. Beside an H, those must also match the metals that hold the electrons in our DFT code. If that leaves no O or no metal, the most changed one is added, which is that within 4 Å whose 1s level the defect moves most, up or down. In, Ga and Zn count as bonded to O within 2.65, 2.35 and 2.5 Å, and to H within 2.45, 2.2 and 2.25, and H to O within 1.3. Against PySCF's r²SCAN with all electrons in 11 small molecules, the gradients at In, Ga and Zn were on average 10 to 12% too small with the usual potentials, and 2 to 4% with semicore ones, which free the next s and p shells. With either they were about 4% too small at O, and 3% too large at H. In four cells of amorphous InGaZnO₄, semicore potentials raised In's by 10%, Ga's by 9% and Zn's by 4%. No value here is corrected for that. In five defects' cells with the usual potentials, a cutoff of 600 eV or four k-points moved an element's in r²SCAN by under 1% on average. No larger cell was tried, and no second code has repeated a film. Against seven measured couplings of Zn, Ga and O in crystalline oxides and hydroxides, r²SCAN's median miss was 20%, which misses our bar of 15%, LAK's 20% and HSE06's 18%. r²SCAN's were 20 to 26% too small at three Ga, 43% at the one Zn, and up to 17% too large at three O. With semicore potentials, which we tried afterwards, its median miss was 18%. We found none at In or H, or in a film."], "members": [{"member": "cell 1, site 108, O 104 (Zn3)", "note": "Its form is shallow in r²SCAN, and may ionise in a larger cell. Its form lies over another that a wider search found at its site. Its form is of a sort that in HSE06 is almost never as stable as charge +1, except in Ga-rich films with no In.", "r²SCAN": 4.68, "LAK": 4.96, "HSE06": 4.7}, {"member": "cell 1, site 110, O 112 (In2)", "note": "Its form is shallow in r²SCAN, and may ionise in a larger cell. Its form leaves a lasting rearrangement of the film. Its form lies over another that a wider search found at its site. Its form is of a sort that in HSE06 is almost never as stable as charge +1, except in Ga-rich films with no In.", "r²SCAN": 5.91, "LAK": 5.82, "HSE06": 6.07}, {"member": "cell 1, site 118, O 74 (In2Zn)", "note": "Its form is shallow in r²SCAN, and may ionise in a larger cell. Its form is of a sort that in HSE06 is almost never as stable as charge +1, except in Ga-rich films with no In.", "r²SCAN": 4.74, "LAK": 5.03, "HSE06": 4.76}, {"member": "cell 1, site 163, O 163 (In2Zn)", "note": "Its form is shallow in r²SCAN, and may ionise in a larger cell. Its form leaves a lasting rearrangement of the film. Its form is of a sort that in HSE06 is almost never as stable as charge +1, except in Ga-rich films with no In.", "r²SCAN": 4.65, "LAK": 5.05, "HSE06": 4.69}, {"member": "cell 2, site 113, O 160 (InGaZn)", "note": "Its form is shallow in r²SCAN, and may ionise in a larger cell. Its form leaves a lasting rearrangement of the film. Its form is of a sort that in HSE06 is almost never as stable as charge +1, except in Ga-rich films with no In.", "r²SCAN": 4.49, "LAK": 4.6, "HSE06": 4.58}, {"member": "cell 2, site 135, O 79 (InGaZn)", "note": "Its form is of a sort that in HSE06 is almost never as stable as charge +1, except in Ga-rich films with no In.", "r²SCAN": 1.8, "LAK": 1.85, "HSE06": 1.78}, {"member": "cell 2, site 151, O 145 (Zn3)", "note": "Its form leaves a lasting rearrangement of the film. Its form is of a sort that in HSE06 is almost never as stable as charge +1, except in Ga-rich films with no In.", "r²SCAN": 4.17, "LAK": 4.39, "HSE06": 4.25}, {"member": "cell 2, site 94, O 119 (In2Zn)", "note": "Its form is shallow in r²SCAN, and may ionise in a larger cell. Its form leaves a lasting rearrangement of the film. Its form is of a sort that in HSE06 is almost never as stable as charge +1, except in Ga-rich films with no In.", "r²SCAN": 5.77, "LAK": 6.12, "HSE06": 5.8}, {"member": "cell 3, site 105, O 152 (In2Zn)", "note": "Its form is shallow in r²SCAN, and may ionise in a larger cell. Its form leaves a lasting rearrangement of the film. Its form lies over another that a wider search found at its site. Its form is of a sort that in HSE06 is almost never as stable as charge +1, except in Ga-rich films with no In.", "r²SCAN": 3.96, "LAK": 4.36, "HSE06": 3.98}, {"member": "cell 3, site 105, from a search of the whole cell, O 135 (InZn2)", "note": "Its form is shallow in r²SCAN, and may ionise in a larger cell. Its form leaves a lasting rearrangement of the film. Its form is of a sort that in HSE06 is almost never as stable as charge +1, except in Ga-rich films with no In.", "r²SCAN": 7.12, "LAK": 7.36, "HSE06": 7.15}, {"member": "cell 3, site 114, O 138 (In3)", "note": "Its form is shallow in r²SCAN, and may ionise in a larger cell. Its form is of a sort that in HSE06 is almost never as stable as charge +1, except in Ga-rich films with no In. Its form relaxes to another structure in HSE06.", "r²SCAN": 4.98, "LAK": 5.42, "HSE06": 4.93}, {"member": "cell 3, site 125, O 167 (In2Zn)", "note": "Its form is shallow in r²SCAN, and may ionise in a larger cell. Its form is of a sort that in HSE06 is almost never as stable as charge +1, except in Ga-rich films with no In.", "r²SCAN": 3.01, "LAK": 3.48, "HSE06": 3.11}, {"member": "cell 3, site 164, O 90 (InGa)", "note": "Its form is shallow in r²SCAN, and may ionise in a larger cell. Its form leaves a lasting rearrangement of the film. Its form is of a sort that in HSE06 is almost never as stable as charge +1, except in Ga-rich films with no In.", "r²SCAN": 5.0, "LAK": 4.95, "HSE06": 5.18}, {"member": "cell 4, site 101, O 124 (In3)", "note": "Its form leaves a lasting rearrangement of the film. Its form lies over another that a wider search found at its site. Its form is of a sort that in HSE06 is almost never as stable as charge +1, except in Ga-rich films with no In. Its form relaxes to another structure in HSE06.", "r²SCAN": 4.42, "LAK": 4.73, "HSE06": 4.42}, {"member": "cell 4, site 110, O 110 (In3)", "note": "Its form leaves a lasting rearrangement of the film. Its form is of a sort that in HSE06 is almost never as stable as charge +1, except in Ga-rich films with no In.", "r²SCAN": 4.83, "LAK": 5.09, "HSE06": 4.87}, {"member": "cell 4, site 115, O 153 (In2Zn)", "note": "Its form is shallow in r²SCAN, and may ionise in a larger cell. Its form leaves a lasting rearrangement of the film. Its form is of a sort that in HSE06 is almost never as stable as charge +1, except in Ga-rich films with no In.", "r²SCAN": 4.39, "LAK": 4.59, "HSE06": 4.44}, {"member": "cell 4, site 84, O 150 (InZn)", "note": "Its form is shallow in r²SCAN, and may ionise in a larger cell. Its form leaves a lasting rearrangement of the film. Its form is of a sort that in HSE06 is almost never as stable as charge +1, except in Ga-rich films with no In.", "r²SCAN": 6.47, "LAK": 6.76, "HSE06": 6.46}, {"member": "cell 5, site 160, O 112 (InZn2)", "note": "Its form is shallow in r²SCAN, and may ionise in a larger cell. Its form leaves a lasting rearrangement of the film. Its form is of a sort that in HSE06 is almost never as stable as charge +1, except in Ga-rich films with no In.", "r²SCAN": 5.56, "LAK": 5.87, "HSE06": 5.63}, {"member": "cell 5, site 82, O 147 (In2)", "note": "Its form is shallow in r²SCAN, and may ionise in a larger cell. Its form lies over another that a wider search found at its site. Its form is of a sort that in HSE06 is almost never as stable as charge +1, except in Ga-rich films with no In.", "r²SCAN": 6.27, "LAK": 6.61, "HSE06": 6.17}, {"member": "cell 5, site 83, O 127 (GaZn2)", "note": "Its form is shallow in r²SCAN, and may ionise in a larger cell. Its form leaves a lasting rearrangement of the film. Its form lies over another that a wider search found at its site. Its form is of a sort that in HSE06 is almost never as stable as charge +1, except in Ga-rich films with no In.", "r²SCAN": 2.95, "LAK": 2.92, "HSE06": 3.01}, {"member": "cell 5, site 89, O 97 (In2Zn)", "note": "Its form leaves a lasting rearrangement of the film. Its form is of a sort that in HSE06 is almost never as stable as charge +1, except in Ga-rich films with no In.", "r²SCAN": 6.18, "LAK": 6.56, "HSE06": 6.15}, {"member": "cell 6, site 122, O 152 (In3)", "note": "Its form leaves a lasting rearrangement of the film. Its form is of a sort that in HSE06 is almost never as stable as charge +1, except in Ga-rich films with no In.", "r²SCAN": 4.1, "LAK": 4.47, "HSE06": 4.07}, {"member": "cell 6, site 130, O 109 (In2Zn)", "note": "Its form is shallow in r²SCAN, and may ionise in a larger cell. Its form leaves a lasting rearrangement of the film. Its form is of a sort that in HSE06 is almost never as stable as charge +1, except in Ga-rich films with no In.", "r²SCAN": 5.06, "LAK": 5.44, "HSE06": 5.0}, {"member": "cell 6, site 143, O 120 (In2Zn)", "note": "Its form is shallow in r²SCAN, and may ionise in a larger cell. Its form leaves a lasting rearrangement of the film. Its form lies over another that a wider search found at its site. Its form is of a sort that in HSE06 is almost never as stable as charge +1, except in Ga-rich films with no In. Its form relaxes to another structure in HSE06.", "r²SCAN": 3.76, "LAK": 4.13, "HSE06": 3.97}, {"member": "cell 6, site 143, from a search of the whole cell, O 142 (In2Zn)", "note": "Its form is shallow in r²SCAN, and may ionise in a larger cell. Its form is of a sort that in HSE06 is almost never as stable as charge +1, except in Ga-rich films with no In.", "r²SCAN": 3.83, "LAK": 4.18, "HSE06": 3.79}, {"member": "cell 6, site 78, O 108 (InZn)", "note": "Its form is shallow in r²SCAN, and may ionise in a larger cell. Its form is of a sort that in HSE06 is almost never as stable as charge +1, except in Ga-rich films with no In.", "r²SCAN": 5.9, "LAK": 6.22, "HSE06": 6.08}], "agreement": {"margin": 0.02, "all methods": {"on_each_member's_sign": {"agree": 26, "disagree": 0}, "on_each_pair's_order": {"agree": 306, "disagree": 11, "too_close_to_tell": 8}}, "LAK against r²SCAN": {"on_each_member's_sign": {"agree": 26, "disagree": 0}, "on_each_pair's_order": {"agree": 311, "disagree": 8, "too_close_to_tell": 6}, "mean_difference": 0.268, "mean_absolute_difference_as_percent_of_the_mean_size": 5.9, "mean_absolute_difference_in_changes_between_members_as_percent_of_their_mean_size": 12.0}, "HSE06 against r²SCAN": {"on_each_member's_sign": {"agree": 26, "disagree": 0}, "on_each_pair's_order": {"agree": 317, "disagree": 2, "too_close_to_tell": 6}, "mean_difference": 0.04, "mean_absolute_difference_as_percent_of_the_mean_size": 1.4, "mean_absolute_difference_in_changes_between_members_as_percent_of_their_mean_size": 6.5}}}, {"quantity": "the size of ¹⁷O's C_Q at a hydroxyl's O at charge +1, in MHz", "methods_and_checks": ["Plane-wave PAW DFT in VASP 6.6.1, with the potentials In_d, Ga_d_GW, Zn, O and H, at 450 eV, in a periodic amorphous cell of about 72 metal atoms, made self-consistent at the one k-point (¼, ¼, ¼). Each run begins with a rough one in PBEsol, which in a charged cell gives a BRMIX warning, as it starts from neutral atoms. Every run is a single point at a structure that r²SCAN relaxed in our DFT code, in a cell that a learned potential had quenched. A defect's structure is a minimum from a search about one site. It needn't be the lowest there, nor its charge the stable one. The cell has one defect for about 100 O, and a uniform background cancels any charge. Its O are matched to the perfect film's by the least movement, which also names any vacant site, and a distance from the defect is from the nearest of that site and its H. r²SCAN and LAK are meta-GGAs, and HSE06 is a screened hybrid. A quadrupole coupling, as NMR sees it, is C_Q = eQV_zz/h, where V_zz is the largest principal value in size of the electric field gradient at the nucleus, with the atoms at rest and no spin. η is that tensor's asymmetry, from 0 to 1, and near 1 the sign of C_Q means little. Q is 2.85783 for ²H, −25.58 for ¹⁷O, 772 for ¹¹⁵In, 107 for ⁷¹Ga and 122 for ⁶⁷Zn, in mb (Pyykkö, Mol. Phys. 116, 1328, 2018), the last good to 8%. The cores are frozen, so their polarisation is left out. The atoms described are any H, any hydroxyl's O, the nearest metal to any H on metal and, where electrons are trapped, the nearby metal or pair of metals whose spheres gain most s electrons in r²SCAN. Beside an H, those must also match the metals that hold the electrons in our DFT code. If that leaves no O or no metal, the most changed one is added, which is that within 4 Å whose 1s level the defect moves most, up or down. In, Ga and Zn count as bonded to O within 2.65, 2.35 and 2.5 Å, and to H within 2.45, 2.2 and 2.25, and H to O within 1.3. Against PySCF's r²SCAN with all electrons in 11 small molecules, the gradients at In, Ga and Zn were on average 10 to 12% too small with the usual potentials, and 2 to 4% with semicore ones, which free the next s and p shells. With either they were about 4% too small at O, and 3% too large at H. In four cells of amorphous InGaZnO₄, semicore potentials raised In's by 10%, Ga's by 9% and Zn's by 4%. No value here is corrected for that. In five defects' cells with the usual potentials, a cutoff of 600 eV or four k-points moved an element's in r²SCAN by under 1% on average. No larger cell was tried, and no second code has repeated a film. Against seven measured couplings of Zn, Ga and O in crystalline oxides and hydroxides, r²SCAN's median miss was 20%, which misses our bar of 15%, LAK's 20% and HSE06's 18%. r²SCAN's were 20 to 26% too small at three Ga, 43% at the one Zn, and up to 17% too large at three O. With semicore potentials, which we tried afterwards, its median miss was 18%. We found none at In or H, or in a film."], "members": [{"member": "cell 1, site 108, O 134 (In3)", "r²SCAN": 7.13, "LAK": 7.52, "HSE06": 7.05}, {"member": "cell 1, site 110, O 95 (In2Zn)", "r²SCAN": 5.01, "LAK": 5.37, "HSE06": 4.99}, {"member": "cell 1, site 118, O 137 (In2Zn)", "r²SCAN": 6.15, "LAK": 6.51, "HSE06": 6.12}, {"member": "cell 1, site 163, O 152 (InZn2)", "r²SCAN": 4.15, "LAK": 4.54, "HSE06": 4.15}, {"member": "cell 2, site 113, O 108 (In3)", "note": "Its form lies over another that a wider search found at its site.", "r²SCAN": 3.75, "LAK": 4.11, "HSE06": 3.71}, {"member": "cell 2, site 113, from a later search, O 89 (InGaZn)", "note": "Its form leaves a lasting rearrangement of the film.", "r²SCAN": 3.93, "LAK": 4.15, "HSE06": 3.98}, {"member": "cell 2, site 135, O 79 (InGaZn)", "r²SCAN": 4.14, "LAK": 4.46, "HSE06": 4.16}, {"member": "cell 2, site 151, O 122 (GaZn)", "note": "Its form leaves a lasting rearrangement of the film.", "r²SCAN": 7.1, "LAK": 7.18, "HSE06": 7.22}, {"member": "cell 2, site 94, O 94 (In2)"}, {"member": "cell 3, site 105, O 135 (In2Zn)", "note": "Its form leaves a lasting rearrangement of the film.", "r²SCAN": 6.73, "LAK": 7.04, "HSE06": 6.72}, {"member": "cell 3, site 114, O 114 (In2Zn)", "r²SCAN": 5.03, "LAK": 5.35, "HSE06": 5.04}, {"member": "cell 3, site 125, O 91 (In2Ga)", "r²SCAN": 4.85, "LAK": 5.11, "HSE06": 4.85}, {"member": "cell 3, site 164, O 131 (In3)", "r²SCAN": 4.01, "LAK": 4.28, "HSE06": 4.05}, {"member": "cell 4, site 101, O 85 (In2Zn)", "note": "Its form relaxes to another structure in HSE06.", "r²SCAN": 3.89, "LAK": 4.25, "HSE06": 3.91}, {"member": "cell 4, site 110, O 88 (In3)", "note": "Its form leaves a lasting rearrangement of the film.", "r²SCAN": 4.38, "LAK": 4.61, "HSE06": 4.42}, {"member": "cell 4, site 115, O 115 (In2Zn)", "r²SCAN": 4.93, "LAK": 4.83, "HSE06": 5.06}, {"member": "cell 4, site 84, O 133 (In3)", "r²SCAN": 4.95, "LAK": 5.33, "HSE06": 4.89}, {"member": "cell 5, site 160, O 126 (InGa)", "note": "Its form leaves a lasting rearrangement of the film.", "r²SCAN": 4.82, "LAK": 4.74, "HSE06": 4.95}, {"member": "cell 5, site 82, O 119 (In3)", "r²SCAN": 4.9, "LAK": 5.17, "HSE06": 4.89}, {"member": "cell 5, site 83, O 122 (In2Zn)", "note": "Its form lies over another that a wider search found at its site.", "r²SCAN": 4.02, "LAK": 4.5, "HSE06": 3.96}, {"member": "cell 5, site 89, O 93 (In3Zn)", "r²SCAN": 5.64, "LAK": 6.03, "HSE06": 5.58}, {"member": "cell 6, site 122, O 127 (In2Zn)", "note": "Its form leaves a lasting rearrangement of the film. Its form relaxes to another structure in HSE06.", "r²SCAN": 6.02, "LAK": 6.39, "HSE06": 5.99}, {"member": "cell 6, site 130, O 130 (InZn)", "r²SCAN": 4.33, "LAK": 4.59, "HSE06": 4.39}, {"member": "cell 6, site 143, O 125 (In3)", "r²SCAN": 3.52, "LAK": 3.51, "HSE06": 3.62}, {"member": "cell 6, site 78, O 166 (Zn3)", "r²SCAN": 3.95, "LAK": 4.32, "HSE06": 3.99}]}, {"quantity": "the size of ¹⁷O's C_Q at the most changed O within 4 Å at charge −1, in MHz", "methods_and_checks": ["Plane-wave PAW DFT in VASP 6.6.1, with the potentials In_d, Ga_d_GW, Zn, O and H, at 450 eV, in a periodic amorphous cell of about 72 metal atoms, made self-consistent at the one k-point (¼, ¼, ¼). Each run begins with a rough one in PBEsol, which in a charged cell gives a BRMIX warning, as it starts from neutral atoms. Every run is a single point at a structure that r²SCAN relaxed in our DFT code, in a cell that a learned potential had quenched. A defect's structure is a minimum from a search about one site. It needn't be the lowest there, nor its charge the stable one. The cell has one defect for about 100 O, and a uniform background cancels any charge. Its O are matched to the perfect film's by the least movement, which also names any vacant site, and a distance from the defect is from the nearest of that site and its H. r²SCAN and LAK are meta-GGAs, and HSE06 is a screened hybrid. A quadrupole coupling, as NMR sees it, is C_Q = eQV_zz/h, where V_zz is the largest principal value in size of the electric field gradient at the nucleus, with the atoms at rest and no spin. η is that tensor's asymmetry, from 0 to 1, and near 1 the sign of C_Q means little. Q is 2.85783 for ²H, −25.58 for ¹⁷O, 772 for ¹¹⁵In, 107 for ⁷¹Ga and 122 for ⁶⁷Zn, in mb (Pyykkö, Mol. Phys. 116, 1328, 2018), the last good to 8%. The cores are frozen, so their polarisation is left out. The atoms described are any H, any hydroxyl's O, the nearest metal to any H on metal and, where electrons are trapped, the nearby metal or pair of metals whose spheres gain most s electrons in r²SCAN. Beside an H, those must also match the metals that hold the electrons in our DFT code. If that leaves no O or no metal, the most changed one is added, which is that within 4 Å whose 1s level the defect moves most, up or down. In, Ga and Zn count as bonded to O within 2.65, 2.35 and 2.5 Å, and to H within 2.45, 2.2 and 2.25, and H to O within 1.3. Against PySCF's r²SCAN with all electrons in 11 small molecules, the gradients at In, Ga and Zn were on average 10 to 12% too small with the usual potentials, and 2 to 4% with semicore ones, which free the next s and p shells. With either they were about 4% too small at O, and 3% too large at H. In four cells of amorphous InGaZnO₄, semicore potentials raised In's by 10%, Ga's by 9% and Zn's by 4%. No value here is corrected for that. In five defects' cells with the usual potentials, a cutoff of 600 eV or four k-points moved an element's in r²SCAN by under 1% on average. No larger cell was tried, and no second code has repeated a film. Against seven measured couplings of Zn, Ga and O in crystalline oxides and hydroxides, r²SCAN's median miss was 20%, which misses our bar of 15%, LAK's 20% and HSE06's 18%. r²SCAN's were 20 to 26% too small at three Ga, 43% at the one Zn, and up to 17% too large at three O. With semicore potentials, which we tried afterwards, its median miss was 18%. We found none at In or H, or in a film."], "members": [{"member": "cell 1, site 108, O 77 (In3Zn)", "note": "Its form is of a sort that usually isn't the lowest at this charge.", "r²SCAN": 1.59, "LAK": 1.5, "HSE06": 1.64}, {"member": "cell 1, site 110, O 148 (In4)", "note": "Its form is of a sort that usually isn't the lowest at this charge.", "r²SCAN": 1.65, "LAK": 1.52, "HSE06": 1.74}, {"member": "cell 1, site 118, O 161 (In4)", "note": "Its form leaves a lasting rearrangement of the film. Its form is of a sort that usually isn't the lowest at this charge.", "r²SCAN": 3.55, "LAK": 3.26, "HSE06": 3.79}, {"member": "cell 1, site 163, O 143 (In2Zn2)", "note": "Its form is of a sort that usually isn't the lowest at this charge.", "r²SCAN": 0.83, "LAK": 0.74, "HSE06": 0.91}, {"member": "cell 2, site 113, O 72 (In2Zn)", "note": "Its form is of a sort that usually isn't the lowest at this charge.", "r²SCAN": 5.1, "LAK": 4.85, "HSE06": 5.28}, {"member": "cell 2, site 135, O 157 (In2Ga)", "note": "Its form leaves a lasting rearrangement of the film. Its form is of a sort that usually isn't the lowest at this charge.", "r²SCAN": 4.45, "LAK": 4.14, "HSE06": 4.66}, {"member": "cell 2, site 151, O 145 (In2Zn2)", "note": "Its form is of a sort that usually isn't the lowest at this charge.", "r²SCAN": 3.86, "LAK": 3.61, "HSE06": 4.12}, {"member": "cell 2, site 94, O 152 (InGaZn2)", "note": "Its form leaves a lasting rearrangement of the film. Its form is of a sort that usually isn't the lowest at this charge.", "r²SCAN": 2.33, "LAK": 2.24, "HSE06": 2.41}, {"member": "cell 3, site 105, O 79 (In2Zn2)", "note": "Its form is of a sort that usually isn't the lowest at this charge.", "r²SCAN": 1.7, "LAK": 1.49, "HSE06": 1.83}, {"member": "cell 3, site 114, O 89 (In2Zn)", "note": "Its form is of a sort that usually isn't the lowest at this charge.", "r²SCAN": 4.67, "LAK": 4.33, "HSE06": 4.84}, {"member": "cell 3, site 125, O 159 (In3Zn)", "note": "Its form is of a sort that usually isn't the lowest at this charge.", "r²SCAN": 1.15, "LAK": 1.06, "HSE06": 1.18}, {"member": "cell 3, site 164, O 90 (In2Ga)", "note": "Its form is of a sort that usually isn't the lowest at this charge.", "r²SCAN": 5.46, "HSE06": 5.73}, {"member": "cell 4, site 101, O 152 (InGaZn2)", "note": "Its form is of a sort that usually isn't the lowest at this charge.", "r²SCAN": 3.06, "LAK": 2.94, "HSE06": 3.16}, {"member": "cell 4, site 110, O 164 (In4)", "note": "Its form is of a sort that usually isn't the lowest at this charge.", "r²SCAN": 1.98, "LAK": 1.89, "HSE06": 2.09}, {"member": "cell 4, site 115, O 78 (InGaZn)", "note": "Its form leaves a lasting rearrangement of the film. Its form is of a sort that usually isn't the lowest at this charge.", "r²SCAN": 5.18, "LAK": 4.8, "HSE06": 5.4}, {"member": "cell 4, site 84, O 78 (InGaZn)", "note": "Its form is of a sort that usually isn't the lowest at this charge.", "r²SCAN": 5.75, "LAK": 5.37, "HSE06": 5.95}, {"member": "cell 5, site 160, O 160 (In3Ga)", "note": "Its form is of a sort that usually isn't the lowest at this charge.", "r²SCAN": 4.12, "LAK": 3.98, "HSE06": 4.22}, {"member": "cell 5, site 82, O 112 (In2Zn2)", "note": "Its form is of a sort that usually isn't the lowest at this charge.", "r²SCAN": 2.63, "LAK": 2.4, "HSE06": 2.9}, {"member": "cell 5, site 83, O 74 (In2Zn2)", "note": "Its form is of a sort that usually isn't the lowest at this charge.", "r²SCAN": 2.22, "LAK": 2.07, "HSE06": 2.39}, {"member": "cell 5, site 89, O 109 (In3Ga)", "note": "Its form is of a sort that usually isn't the lowest at this charge.", "r²SCAN": 2.87, "LAK": 2.76, "HSE06": 2.94}, {"member": "cell 6, site 122, O 122 (In2Zn)", "note": "Its form is of a sort that usually isn't the lowest at this charge.", "r²SCAN": 4.22, "LAK": 3.9, "HSE06": 4.45}, {"member": "cell 6, site 130, O 130 (In3Zn)", "note": "Its form leaves a lasting rearrangement of the film. Its form is of a sort that usually isn't the lowest at this charge.", "r²SCAN": 3.86, "LAK": 3.6, "HSE06": 4.07}, {"member": "cell 6, site 143, O 96 (GaZn2)", "note": "Its form leaves a lasting rearrangement of the film. Its form is of a sort that usually isn't the lowest at this charge.", "r²SCAN": 4.12, "LAK": 3.87, "HSE06": 4.26}, {"member": "cell 6, site 78, O 90 (InGaZn2)", "note": "Its form is of a sort that usually isn't the lowest at this charge.", "r²SCAN": 1.64, "LAK": 1.58, "HSE06": 1.62}]}, {"quantity": "the size of ⁶⁷Zn's C_Q at the nearest metal to an H on metal at charge −1, in MHz", "methods_and_checks": ["Plane-wave PAW DFT in VASP 6.6.1, with the potentials In_d, Ga_d_GW, Zn, O and H, at 450 eV, in a periodic amorphous cell of about 72 metal atoms, made self-consistent at the one k-point (¼, ¼, ¼). Each run begins with a rough one in PBEsol, which in a charged cell gives a BRMIX warning, as it starts from neutral atoms. Every run is a single point at a structure that r²SCAN relaxed in our DFT code, in a cell that a learned potential had quenched. A defect's structure is a minimum from a search about one site. It needn't be the lowest there, nor its charge the stable one. The cell has one defect for about 100 O, and a uniform background cancels any charge. Its O are matched to the perfect film's by the least movement, which also names any vacant site, and a distance from the defect is from the nearest of that site and its H. r²SCAN and LAK are meta-GGAs, and HSE06 is a screened hybrid. A quadrupole coupling, as NMR sees it, is C_Q = eQV_zz/h, where V_zz is the largest principal value in size of the electric field gradient at the nucleus, with the atoms at rest and no spin. η is that tensor's asymmetry, from 0 to 1, and near 1 the sign of C_Q means little. Q is 2.85783 for ²H, −25.58 for ¹⁷O, 772 for ¹¹⁵In, 107 for ⁷¹Ga and 122 for ⁶⁷Zn, in mb (Pyykkö, Mol. Phys. 116, 1328, 2018), the last good to 8%. The cores are frozen, so their polarisation is left out. The atoms described are any H, any hydroxyl's O, the nearest metal to any H on metal and, where electrons are trapped, the nearby metal or pair of metals whose spheres gain most s electrons in r²SCAN. Beside an H, those must also match the metals that hold the electrons in our DFT code. If that leaves no O or no metal, the most changed one is added, which is that within 4 Å whose 1s level the defect moves most, up or down. In, Ga and Zn count as bonded to O within 2.65, 2.35 and 2.5 Å, and to H within 2.45, 2.2 and 2.25, and H to O within 1.3. Against PySCF's r²SCAN with all electrons in 11 small molecules, the gradients at In, Ga and Zn were on average 10 to 12% too small with the usual potentials, and 2 to 4% with semicore ones, which free the next s and p shells. With either they were about 4% too small at O, and 3% too large at H. In four cells of amorphous InGaZnO₄, semicore potentials raised In's by 10%, Ga's by 9% and Zn's by 4%. No value here is corrected for that. In five defects' cells with the usual potentials, a cutoff of 600 eV or four k-points moved an element's in r²SCAN by under 1% on average. No larger cell was tried, and no second code has repeated a film. Against seven measured couplings of Zn, Ga and O in crystalline oxides and hydroxides, r²SCAN's median miss was 20%, which misses our bar of 15%, LAK's 20% and HSE06's 18%. r²SCAN's were 20 to 26% too small at three Ga, 43% at the one Zn, and up to 17% too large at three O. With semicore potentials, which we tried afterwards, its median miss was 18%. We found none at In or H, or in a film."], "members": [{"member": "cell 1, site 108, Zn 62 (4 O and 1 H)", "note": "Its form is of a sort that usually isn't the lowest at this charge.", "r²SCAN": 15.3, "LAK": 16.0, "HSE06": 16.3}, {"member": "cell 2, site 113, Zn 70 (3 O and 1 H)", "note": "Its form is of a sort that usually isn't the lowest at this charge.", "r²SCAN": 23.8, "LAK": 24.4, "HSE06": 24.1}, {"member": "cell 2, site 151, Zn 51 (4 O and 1 H)", "note": "Its form is of a sort that usually isn't the lowest at this charge.", "r²SCAN": 32.3, "LAK": 33.2, "HSE06": 33.4}, {"member": "cell 2, site 94, Zn 71 (3 O and 1 H)", "note": "Its form leaves a lasting rearrangement of the film. Its form is of a sort that usually isn't the lowest at this charge.", "r²SCAN": 13.4, "LAK": 13.4, "HSE06": 13.6}, {"member": "cell 3, site 114, Zn 51 (4 O and 1 H)", "note": "Its form is of a sort that usually isn't the lowest at this charge.", "r²SCAN": 24.7, "LAK": 25.6, "HSE06": 25.3}, {"member": "cell 4, site 115, Zn 67 (4 O and 1 H)", "note": "Its form leaves a lasting rearrangement of the film. Its form is of a sort that usually isn't the lowest at this charge.", "r²SCAN": 13.6, "LAK": 13.9, "HSE06": 14.1}, {"member": "cell 4, site 84, Zn 64 (3 O and 1 H)", "note": "Its form is of a sort that usually isn't the lowest at this charge.", "r²SCAN": 8.2, "LAK": 8.5, "HSE06": 8.6}, {"member": "cell 5, site 160, Zn 49 (3 O and 1 H)", "note": "Its form is of a sort that usually isn't the lowest at this charge.", "r²SCAN": 19.1, "LAK": 19.2, "HSE06": 19.2}, {"member": "cell 5, site 82, Zn 63 (4 O and 1 H)", "note": "Its form is of a sort that usually isn't the lowest at this charge.", "r²SCAN": 16.0, "LAK": 16.6, "HSE06": 16.8}, {"member": "cell 6, site 130, Zn 58 (4 O and 1 H)", "note": "Its form leaves a lasting rearrangement of the film. Its form is of a sort that usually isn't the lowest at this charge.", "r²SCAN": 17.3, "LAK": 17.9, "HSE06": 17.6}, {"member": "cell 6, site 78, Zn 71 (4 O and 1 H)", "note": "Its form is of a sort that usually isn't the lowest at this charge.", "r²SCAN": 14.0, "LAK": 14.5, "HSE06": 14.6}], "agreement": {"margin": 0.2, "all methods": {"on_each_member's_sign": {"agree": 11, "disagree": 0}, "on_each_pair's_order": {"agree": 54, "disagree": 0, "too_close_to_tell": 1}}, "LAK against r²SCAN": {"on_each_member's_sign": {"agree": 11, "disagree": 0}, "on_each_pair's_order": {"agree": 54, "disagree": 0, "too_close_to_tell": 1}, "mean_difference": 0.5, "mean_absolute_difference_as_percent_of_the_mean_size": 2.8, "mean_absolute_difference_in_changes_between_members_as_percent_of_their_mean_size": 4.6}, "HSE06 against r²SCAN": {"on_each_member's_sign": {"agree": 11, "disagree": 0}, "on_each_pair's_order": {"agree": 54, "disagree": 0, "too_close_to_tell": 1}, "mean_difference": 0.536, "mean_absolute_difference_as_percent_of_the_mean_size": 3.0, "mean_absolute_difference_in_changes_between_members_as_percent_of_their_mean_size": 5.0}}}, {"quantity": "the size of ¹¹⁵In's C_Q at the nearest metal to an H on metal at charge −1, in MHz", "methods_and_checks": ["Plane-wave PAW DFT in VASP 6.6.1, with the potentials In_d, Ga_d_GW, Zn, O and H, at 450 eV, in a periodic amorphous cell of about 72 metal atoms, made self-consistent at the one k-point (¼, ¼, ¼). Each run begins with a rough one in PBEsol, which in a charged cell gives a BRMIX warning, as it starts from neutral atoms. Every run is a single point at a structure that r²SCAN relaxed in our DFT code, in a cell that a learned potential had quenched. A defect's structure is a minimum from a search about one site. It needn't be the lowest there, nor its charge the stable one. The cell has one defect for about 100 O, and a uniform background cancels any charge. Its O are matched to the perfect film's by the least movement, which also names any vacant site, and a distance from the defect is from the nearest of that site and its H. r²SCAN and LAK are meta-GGAs, and HSE06 is a screened hybrid. A quadrupole coupling, as NMR sees it, is C_Q = eQV_zz/h, where V_zz is the largest principal value in size of the electric field gradient at the nucleus, with the atoms at rest and no spin. η is that tensor's asymmetry, from 0 to 1, and near 1 the sign of C_Q means little. Q is 2.85783 for ²H, −25.58 for ¹⁷O, 772 for ¹¹⁵In, 107 for ⁷¹Ga and 122 for ⁶⁷Zn, in mb (Pyykkö, Mol. Phys. 116, 1328, 2018), the last good to 8%. The cores are frozen, so their polarisation is left out. The atoms described are any H, any hydroxyl's O, the nearest metal to any H on metal and, where electrons are trapped, the nearby metal or pair of metals whose spheres gain most s electrons in r²SCAN. Beside an H, those must also match the metals that hold the electrons in our DFT code. If that leaves no O or no metal, the most changed one is added, which is that within 4 Å whose 1s level the defect moves most, up or down. In, Ga and Zn count as bonded to O within 2.65, 2.35 and 2.5 Å, and to H within 2.45, 2.2 and 2.25, and H to O within 1.3. Against PySCF's r²SCAN with all electrons in 11 small molecules, the gradients at In, Ga and Zn were on average 10 to 12% too small with the usual potentials, and 2 to 4% with semicore ones, which free the next s and p shells. With either they were about 4% too small at O, and 3% too large at H. In four cells of amorphous InGaZnO₄, semicore potentials raised In's by 10%, Ga's by 9% and Zn's by 4%. No value here is corrected for that. In five defects' cells with the usual potentials, a cutoff of 600 eV or four k-points moved an element's in r²SCAN by under 1% on average. No larger cell was tried, and no second code has repeated a film. Against seven measured couplings of Zn, Ga and O in crystalline oxides and hydroxides, r²SCAN's median miss was 20%, which misses our bar of 15%, LAK's 20% and HSE06's 18%. r²SCAN's were 20 to 26% too small at three Ga, 43% at the one Zn, and up to 17% too large at three O. With semicore potentials, which we tried afterwards, its median miss was 18%. We found none at In or H, or in a film."], "members": [{"member": "cell 1, site 110, In 5 (6 O and 1 H)", "note": "Its form is of a sort that usually isn't the lowest at this charge.", "r²SCAN": 157.0, "LAK": 161.0}, {"member": "cell 1, site 118, In 21 (6 O and 1 H)", "note": "Its form leaves a lasting rearrangement of the film. Its form is of a sort that usually isn't the lowest at this charge.", "r²SCAN": 267.0, "LAK": 267.0, "HSE06": 278.0}, {"member": "cell 1, site 163, In 4 (5 O and 1 H)", "note": "Its form is of a sort that usually isn't the lowest at this charge.", "r²SCAN": 187.0, "LAK": 189.0, "HSE06": 197.0}, {"member": "cell 2, site 135, In 27 (5 O and 1 H)", "note": "Its form leaves a lasting rearrangement of the film. Its form is of a sort that usually isn't the lowest at this charge.", "r²SCAN": 205.0, "LAK": 205.0, "HSE06": 216.0}, {"member": "cell 3, site 105, In 19 (5 O and 1 H)", "note": "Its form is of a sort that usually isn't the lowest at this charge.", "r²SCAN": 358.0, "LAK": 358.0, "HSE06": 379.0}, {"member": "cell 3, site 125, In 34 (5 O and 1 H)", "note": "Its form is of a sort that usually isn't the lowest at this charge.", "r²SCAN": 183.0, "LAK": 181.0, "HSE06": 192.0}, {"member": "cell 3, site 164, In 5 (5 O and 1 H)", "note": "Its form is of a sort that usually isn't the lowest at this charge.", "r²SCAN": 287.0, "LAK": 286.0, "HSE06": 301.0}, {"member": "cell 4, site 101, In 29 (5 O and 1 H)", "note": "Its form is of a sort that usually isn't the lowest at this charge.", "r²SCAN": 288.0, "LAK": 290.0, "HSE06": 304.0}, {"member": "cell 4, site 110, In 26 (5 O and 1 H)", "note": "Its form is of a sort that usually isn't the lowest at this charge.", "r²SCAN": 115.0, "LAK": 116.0, "HSE06": 122.0}, {"member": "cell 5, site 83, In 30 (4 O and 1 H)", "note": "Its form is of a sort that usually isn't the lowest at this charge.", "r²SCAN": 187.0, "LAK": 185.0, "HSE06": 193.0}, {"member": "cell 5, site 89, In 5 (5 O and 1 H)", "note": "Its form is of a sort that usually isn't the lowest at this charge.", "r²SCAN": 114.0, "LAK": 112.0, "HSE06": 121.0}, {"member": "cell 6, site 122, In 25 (4 O and 1 H)", "note": "Its form is of a sort that usually isn't the lowest at this charge.", "r²SCAN": 350.0, "LAK": 351.0, "HSE06": 365.0}, {"member": "cell 6, site 143, In 39 (4 O and 1 H)", "note": "Its form leaves a lasting rearrangement of the film. Its form is of a sort that usually isn't the lowest at this charge.", "r²SCAN": 151.0, "LAK": 151.0, "HSE06": 156.0}]}, {"quantity": "the size of ⁶⁷Zn's C_Q at a metal with a share of the trapped electrons at charge −1 (with two electrons trapped on metals), in MHz", "methods_and_checks": ["Plane-wave PAW DFT in VASP 6.6.1, with the potentials In_d, Ga_d_GW, Zn, O and H, at 450 eV, in a periodic amorphous cell of about 72 metal atoms, made self-consistent at the one k-point (¼, ¼, ¼). Each run begins with a rough one in PBEsol, which in a charged cell gives a BRMIX warning, as it starts from neutral atoms. Every run is a single point at a structure that r²SCAN relaxed in our DFT code, in a cell that a learned potential had quenched. A defect's structure is a minimum from a search about one site. It needn't be the lowest there, nor its charge the stable one. The cell has one defect for about 100 O, and a uniform background cancels any charge. Its O are matched to the perfect film's by the least movement, which also names any vacant site, and a distance from the defect is from the nearest of that site and its H. r²SCAN and LAK are meta-GGAs, and HSE06 is a screened hybrid. A quadrupole coupling, as NMR sees it, is C_Q = eQV_zz/h, where V_zz is the largest principal value in size of the electric field gradient at the nucleus, with the atoms at rest and no spin. η is that tensor's asymmetry, from 0 to 1, and near 1 the sign of C_Q means little. Q is 2.85783 for ²H, −25.58 for ¹⁷O, 772 for ¹¹⁵In, 107 for ⁷¹Ga and 122 for ⁶⁷Zn, in mb (Pyykkö, Mol. Phys. 116, 1328, 2018), the last good to 8%. The cores are frozen, so their polarisation is left out. The atoms described are any H, any hydroxyl's O, the nearest metal to any H on metal and, where electrons are trapped, the nearby metal or pair of metals whose spheres gain most s electrons in r²SCAN. Beside an H, those must also match the metals that hold the electrons in our DFT code. If that leaves no O or no metal, the most changed one is added, which is that within 4 Å whose 1s level the defect moves most, up or down. In, Ga and Zn count as bonded to O within 2.65, 2.35 and 2.5 Å, and to H within 2.45, 2.2 and 2.25, and H to O within 1.3. Against PySCF's r²SCAN with all electrons in 11 small molecules, the gradients at In, Ga and Zn were on average 10 to 12% too small with the usual potentials, and 2 to 4% with semicore ones, which free the next s and p shells. With either they were about 4% too small at O, and 3% too large at H. In four cells of amorphous InGaZnO₄, semicore potentials raised In's by 10%, Ga's by 9% and Zn's by 4%. No value here is corrected for that. In five defects' cells with the usual potentials, a cutoff of 600 eV or four k-points moved an element's in r²SCAN by under 1% on average. No larger cell was tried, and no second code has repeated a film. Against seven measured couplings of Zn, Ga and O in crystalline oxides and hydroxides, r²SCAN's median miss was 20%, which misses our bar of 15%, LAK's 20% and HSE06's 18%. r²SCAN's were 20 to 26% too small at three Ga, 43% at the one Zn, and up to 17% too large at three O. With semicore potentials, which we tried afterwards, its median miss was 18%. We found none at In or H, or in a film."], "members": [{"member": "cell 1, site 118, Zn 49 (3 O)", "note": "Its form is shallow in r²SCAN, and may ionise in a larger cell. Its form is of a sort that in HSE06 is almost never as stable as charge +1, except in Ga-rich films with no In.", "r²SCAN": 22.5, "LAK": 23.4, "HSE06": 23.5}, {"member": "cell 3, site 105, Zn 70 (3 O)", "note": "Its form is shallow in r²SCAN, and may ionise in a larger cell. Its form leaves a lasting rearrangement of the film. Its form lies over another that a wider search found at its site. Its form is of a sort that in HSE06 is almost never as stable as charge +1, except in Ga-rich films with no In.", "r²SCAN": 22.3, "LAK": 23.2, "HSE06": 23.1}, {"member": "cell 3, site 164, Zn 51 (3 O)", "note": "Its form is shallow in r²SCAN, and may ionise in a larger cell. Its form leaves a lasting rearrangement of the film. Its form is of a sort that in HSE06 is almost never as stable as charge +1, except in Ga-rich films with no In.", "r²SCAN": 22.8, "LAK": 22.6, "HSE06": 23.4}, {"member": "cell 4, site 115, Zn 71 (3 O)", "note": "Its form is shallow in r²SCAN, and may ionise in a larger cell. Its form leaves a lasting rearrangement of the film. Its form is of a sort that in HSE06 is almost never as stable as charge +1, except in Ga-rich films with no In.", "r²SCAN": 17.7, "LAK": 18.4, "HSE06": 18.6}, {"member": "cell 4, site 84, Zn 70 (3 O)", "note": "Its form is shallow in r²SCAN, and may ionise in a larger cell. Its form leaves a lasting rearrangement of the film. Its form is of a sort that in HSE06 is almost never as stable as charge +1, except in Ga-rich films with no In.", "r²SCAN": 18.1, "LAK": 18.8, "HSE06": 19.1}, {"member": "cell 5, site 82, Zn 63 (3 O)", "note": "Its form is shallow in r²SCAN, and may ionise in a larger cell. Its form lies over another that a wider search found at its site. Its form is of a sort that in HSE06 is almost never as stable as charge +1, except in Ga-rich films with no In.", "r²SCAN": 11.0, "LAK": 11.5, "HSE06": 11.8}, {"member": "cell 6, site 143, from a search of the whole cell, Zn 51 (3 O)", "note": "Its form is shallow in r²SCAN, and may ionise in a larger cell. Its form is of a sort that in HSE06 is almost never as stable as charge +1, except in Ga-rich films with no In.", "r²SCAN": 10.2, "LAK": 11.0, "HSE06": 11.2}], "agreement": {"margin": 0.2, "all methods": {"on_each_member's_sign": {"agree": 7, "disagree": 0}, "on_each_pair's_order": {"agree": 18, "disagree": 2, "too_close_to_tell": 1}}, "LAK against r²SCAN": {"on_each_member's_sign": {"agree": 7, "disagree": 0}, "on_each_pair's_order": {"agree": 18, "disagree": 2, "too_close_to_tell": 1}, "mean_difference": 0.614, "mean_absolute_difference_as_percent_of_the_mean_size": 3.8, "mean_absolute_difference_in_changes_between_members_as_percent_of_their_mean_size": 6.4}, "HSE06 against r²SCAN": {"on_each_member's_sign": {"agree": 7, "disagree": 0}, "on_each_pair's_order": {"agree": 19, "disagree": 0, "too_close_to_tell": 2}, "mean_difference": 0.871, "mean_absolute_difference_as_percent_of_the_mean_size": 4.9, "mean_absolute_difference_in_changes_between_members_as_percent_of_their_mean_size": 2.8}}}, {"quantity": "the size of ⁶⁷Zn's C_Q at the most changed metal within 4 Å at charge +1, in MHz", "methods_and_checks": ["Plane-wave PAW DFT in VASP 6.6.1, with the potentials In_d, Ga_d_GW, Zn, O and H, at 450 eV, in a periodic amorphous cell of about 72 metal atoms, made self-consistent at the one k-point (¼, ¼, ¼). Each run begins with a rough one in PBEsol, which in a charged cell gives a BRMIX warning, as it starts from neutral atoms. Every run is a single point at a structure that r²SCAN relaxed in our DFT code, in a cell that a learned potential had quenched. A defect's structure is a minimum from a search about one site. It needn't be the lowest there, nor its charge the stable one. The cell has one defect for about 100 O, and a uniform background cancels any charge. Its O are matched to the perfect film's by the least movement, which also names any vacant site, and a distance from the defect is from the nearest of that site and its H. r²SCAN and LAK are meta-GGAs, and HSE06 is a screened hybrid. A quadrupole coupling, as NMR sees it, is C_Q = eQV_zz/h, where V_zz is the largest principal value in size of the electric field gradient at the nucleus, with the atoms at rest and no spin. η is that tensor's asymmetry, from 0 to 1, and near 1 the sign of C_Q means little. Q is 2.85783 for ²H, −25.58 for ¹⁷O, 772 for ¹¹⁵In, 107 for ⁷¹Ga and 122 for ⁶⁷Zn, in mb (Pyykkö, Mol. Phys. 116, 1328, 2018), the last good to 8%. The cores are frozen, so their polarisation is left out. The atoms described are any H, any hydroxyl's O, the nearest metal to any H on metal and, where electrons are trapped, the nearby metal or pair of metals whose spheres gain most s electrons in r²SCAN. Beside an H, those must also match the metals that hold the electrons in our DFT code. If that leaves no O or no metal, the most changed one is added, which is that within 4 Å whose 1s level the defect moves most, up or down. In, Ga and Zn count as bonded to O within 2.65, 2.35 and 2.5 Å, and to H within 2.45, 2.2 and 2.25, and H to O within 1.3. Against PySCF's r²SCAN with all electrons in 11 small molecules, the gradients at In, Ga and Zn were on average 10 to 12% too small with the usual potentials, and 2 to 4% with semicore ones, which free the next s and p shells. With either they were about 4% too small at O, and 3% too large at H. In four cells of amorphous InGaZnO₄, semicore potentials raised In's by 10%, Ga's by 9% and Zn's by 4%. No value here is corrected for that. In five defects' cells with the usual potentials, a cutoff of 600 eV or four k-points moved an element's in r²SCAN by under 1% on average. No larger cell was tried, and no second code has repeated a film. Against seven measured couplings of Zn, Ga and O in crystalline oxides and hydroxides, r²SCAN's median miss was 20%, which misses our bar of 15%, LAK's 20% and HSE06's 18%. r²SCAN's were 20 to 26% too small at three Ga, 43% at the one Zn, and up to 17% too large at three O. With semicore potentials, which we tried afterwards, its median miss was 18%. We found none at In or H, or in a film."], "members": [{"member": "cell 1, site 163, Zn 69 (4 O)", "r²SCAN": 17.4, "LAK": 17.8, "HSE06": 17.9}, {"member": "cell 2, site 151, Zn 64 (4 O)", "note": "Its form leaves a lasting rearrangement of the film.", "r²SCAN": 18.5, "LAK": 18.8, "HSE06": 19.4}, {"member": "cell 2, site 94, Zn 62 (4 O)"}, {"member": "cell 3, site 105, Zn 54 (4 O)", "note": "Its form leaves a lasting rearrangement of the film.", "r²SCAN": 17.0, "LAK": 17.4, "HSE06": 17.4}, {"member": "cell 4, site 101, Zn 62 (4 O)", "note": "Its form relaxes to another structure in HSE06.", "r²SCAN": 18.5, "LAK": 18.9, "HSE06": 19.1}, {"member": "cell 4, site 115, Zn 67 (4 O)", "r²SCAN": 37.4, "LAK": 38.0, "HSE06": 37.6}, {"member": "cell 5, site 83, Zn 53 (4 O)", "note": "Its form lies over another that a wider search found at its site.", "r²SCAN": 25.7, "LAK": 26.1, "HSE06": 26.9}, {"member": "cell 6, site 78, Zn 61 (4 O)", "r²SCAN": 21.0, "LAK": 21.1, "HSE06": 21.8}]}, {"quantity": "the size of ⁷¹Ga's C_Q at the most changed metal within 4 Å at charge +1, in MHz", "methods_and_checks": ["Plane-wave PAW DFT in VASP 6.6.1, with the potentials In_d, Ga_d_GW, Zn, O and H, at 450 eV, in a periodic amorphous cell of about 72 metal atoms, made self-consistent at the one k-point (¼, ¼, ¼). Each run begins with a rough one in PBEsol, which in a charged cell gives a BRMIX warning, as it starts from neutral atoms. Every run is a single point at a structure that r²SCAN relaxed in our DFT code, in a cell that a learned potential had quenched. A defect's structure is a minimum from a search about one site. It needn't be the lowest there, nor its charge the stable one. The cell has one defect for about 100 O, and a uniform background cancels any charge. Its O are matched to the perfect film's by the least movement, which also names any vacant site, and a distance from the defect is from the nearest of that site and its H. r²SCAN and LAK are meta-GGAs, and HSE06 is a screened hybrid. A quadrupole coupling, as NMR sees it, is C_Q = eQV_zz/h, where V_zz is the largest principal value in size of the electric field gradient at the nucleus, with the atoms at rest and no spin. η is that tensor's asymmetry, from 0 to 1, and near 1 the sign of C_Q means little. Q is 2.85783 for ²H, −25.58 for ¹⁷O, 772 for ¹¹⁵In, 107 for ⁷¹Ga and 122 for ⁶⁷Zn, in mb (Pyykkö, Mol. Phys. 116, 1328, 2018), the last good to 8%. The cores are frozen, so their polarisation is left out. The atoms described are any H, any hydroxyl's O, the nearest metal to any H on metal and, where electrons are trapped, the nearby metal or pair of metals whose spheres gain most s electrons in r²SCAN. Beside an H, those must also match the metals that hold the electrons in our DFT code. If that leaves no O or no metal, the most changed one is added, which is that within 4 Å whose 1s level the defect moves most, up or down. In, Ga and Zn count as bonded to O within 2.65, 2.35 and 2.5 Å, and to H within 2.45, 2.2 and 2.25, and H to O within 1.3. Against PySCF's r²SCAN with all electrons in 11 small molecules, the gradients at In, Ga and Zn were on average 10 to 12% too small with the usual potentials, and 2 to 4% with semicore ones, which free the next s and p shells. With either they were about 4% too small at O, and 3% too large at H. In four cells of amorphous InGaZnO₄, semicore potentials raised In's by 10%, Ga's by 9% and Zn's by 4%. No value here is corrected for that. In five defects' cells with the usual potentials, a cutoff of 600 eV or four k-points moved an element's in r²SCAN by under 1% on average. No larger cell was tried, and no second code has repeated a film. Against seven measured couplings of Zn, Ga and O in crystalline oxides and hydroxides, r²SCAN's median miss was 20%, which misses our bar of 15%, LAK's 20% and HSE06's 18%. r²SCAN's were 20 to 26% too small at three Ga, 43% at the one Zn, and up to 17% too large at three O. With semicore potentials, which we tried afterwards, its median miss was 18%. We found none at In or H, or in a film."], "members": [{"member": "cell 2, site 135, Ga 40 (4 O)", "r²SCAN": 20.4, "LAK": 20.6, "HSE06": 21.4}, {"member": "cell 3, site 125, Ga 42 (4 O)", "r²SCAN": 26.1, "LAK": 26.4, "HSE06": 27.1}, {"member": "cell 5, site 160, Ga 41 (4 O)", "note": "Its form leaves a lasting rearrangement of the film.", "r²SCAN": 15.5, "LAK": 15.5, "HSE06": 16.2}], "agreement": {"margin": 0.2, "all methods": {"on_each_member's_sign": {"agree": 3, "disagree": 0}, "on_each_pair's_order": {"agree": 3, "disagree": 0}}, "LAK against r²SCAN": {"on_each_member's_sign": {"agree": 3, "disagree": 0}, "on_each_pair's_order": {"agree": 3, "disagree": 0}, "mean_difference": 0.167, "mean_absolute_difference_as_percent_of_the_mean_size": 0.8, "mean_absolute_difference_in_changes_between_members_as_percent_of_their_mean_size": 2.8}, "HSE06 against r²SCAN": {"on_each_member's_sign": {"agree": 3, "disagree": 0}, "on_each_pair's_order": {"agree": 3, "disagree": 0}, "mean_difference": 0.9, "mean_absolute_difference_as_percent_of_the_mean_size": 4.4, "mean_absolute_difference_in_changes_between_members_as_percent_of_their_mean_size": 2.8}}}, {"quantity": "the size of ⁷¹Ga's C_Q at a metal with a share of the trapped electrons at charge −1 (with two electrons trapped on metals), in MHz", "methods_and_checks": ["Plane-wave PAW DFT in VASP 6.6.1, with the potentials In_d, Ga_d_GW, Zn, O and H, at 450 eV, in a periodic amorphous cell of about 72 metal atoms, made self-consistent at the one k-point (¼, ¼, ¼). Each run begins with a rough one in PBEsol, which in a charged cell gives a BRMIX warning, as it starts from neutral atoms. Every run is a single point at a structure that r²SCAN relaxed in our DFT code, in a cell that a learned potential had quenched. A defect's structure is a minimum from a search about one site. It needn't be the lowest there, nor its charge the stable one. The cell has one defect for about 100 O, and a uniform background cancels any charge. Its O are matched to the perfect film's by the least movement, which also names any vacant site, and a distance from the defect is from the nearest of that site and its H. r²SCAN and LAK are meta-GGAs, and HSE06 is a screened hybrid. A quadrupole coupling, as NMR sees it, is C_Q = eQV_zz/h, where V_zz is the largest principal value in size of the electric field gradient at the nucleus, with the atoms at rest and no spin. η is that tensor's asymmetry, from 0 to 1, and near 1 the sign of C_Q means little. Q is 2.85783 for ²H, −25.58 for ¹⁷O, 772 for ¹¹⁵In, 107 for ⁷¹Ga and 122 for ⁶⁷Zn, in mb (Pyykkö, Mol. Phys. 116, 1328, 2018), the last good to 8%. The cores are frozen, so their polarisation is left out. The atoms described are any H, any hydroxyl's O, the nearest metal to any H on metal and, where electrons are trapped, the nearby metal or pair of metals whose spheres gain most s electrons in r²SCAN. Beside an H, those must also match the metals that hold the electrons in our DFT code. If that leaves no O or no metal, the most changed one is added, which is that within 4 Å whose 1s level the defect moves most, up or down. In, Ga and Zn count as bonded to O within 2.65, 2.35 and 2.5 Å, and to H within 2.45, 2.2 and 2.25, and H to O within 1.3. Against PySCF's r²SCAN with all electrons in 11 small molecules, the gradients at In, Ga and Zn were on average 10 to 12% too small with the usual potentials, and 2 to 4% with semicore ones, which free the next s and p shells. With either they were about 4% too small at O, and 3% too large at H. In four cells of amorphous InGaZnO₄, semicore potentials raised In's by 10%, Ga's by 9% and Zn's by 4%. No value here is corrected for that. In five defects' cells with the usual potentials, a cutoff of 600 eV or four k-points moved an element's in r²SCAN by under 1% on average. No larger cell was tried, and no second code has repeated a film. Against seven measured couplings of Zn, Ga and O in crystalline oxides and hydroxides, r²SCAN's median miss was 20%, which misses our bar of 15%, LAK's 20% and HSE06's 18%. r²SCAN's were 20 to 26% too small at three Ga, 43% at the one Zn, and up to 17% too large at three O. With semicore potentials, which we tried afterwards, its median miss was 18%. We found none at In or H, or in a film."], "members": [{"member": "cell 4, site 101, Ga 40 (3 O)", "note": "Its form leaves a lasting rearrangement of the film. Its form lies over another that a wider search found at its site. Its form is of a sort that in HSE06 is almost never as stable as charge +1, except in Ga-rich films with no In. Its form relaxes to another structure in HSE06.", "r²SCAN": 22.5, "LAK": 22.4, "HSE06": 23.1}, {"member": "cell 5, site 89, Ga 43 (3 O)", "note": "Its form leaves a lasting rearrangement of the film. Its form is of a sort that in HSE06 is almost never as stable as charge +1, except in Ga-rich films with no In.", "r²SCAN": 20.5, "LAK": 22.4, "HSE06": 21.6}], "agreement": {"margin": 0.2, "all methods": {"on_each_member's_sign": {"agree": 2, "disagree": 0}, "on_each_pair's_order": {"agree": 0, "disagree": 0, "too_close_to_tell": 1}}, "LAK against r²SCAN": {"on_each_member's_sign": {"agree": 2, "disagree": 0}, "on_each_pair's_order": {"agree": 0, "disagree": 0, "too_close_to_tell": 1}, "mean_difference": 0.9, "mean_absolute_difference_as_percent_of_the_mean_size": 4.7, "mean_absolute_difference_in_changes_between_members_as_percent_of_their_mean_size": 100.0}, "HSE06 against r²SCAN": {"on_each_member's_sign": {"agree": 2, "disagree": 0}, "on_each_pair's_order": {"agree": 1, "disagree": 0}, "mean_difference": 0.85, "mean_absolute_difference_as_percent_of_the_mean_size": 4.0, "mean_absolute_difference_in_changes_between_members_as_percent_of_their_mean_size": 25.0}}}]}